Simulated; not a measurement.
{"material": "Au in Ru at 900 K", "family": "solutes at the grain boundaries of liners, plugs and other chip metals", "design": {"metal": "Ru", "solute": "Au", "kelvin": 900}, "subject": "A solute's segregation to high-angle grain boundaries of a metal", "method": "The DFT code: r²SCAN with PAW at 420 eV and Gaussian smearing of 0.2 eV, extrapolated to none, with spin where the host is Co, and a starting spin on solutes that may keep one. One solute lies in a crystal of 96 to 128 atoms, or at one of three high-angle boundaries in a periodic bicrystal of 80 to 112. The learned potential PET-OMat (or PET-MAD, for Ti, and for O and F in Co, Mo and W) picks up to four sites at each, and DFT relaxes them. The boundaries' widths, the harmonic vibrations and the thermal expansion come from such a potential. White and Coghlan's isotherm combines the sites. Each energy is corrected, from DFT's stress, for the strain that the cell would release if the grain could swell or the boundary widen. The boundary's stiffness is the potential's.", "check_against_measurements": {"summary": "No usable free energy of one solute was found measured in any of these metals, so the checks are on others. On fourteen pairs in Cu, Ni, Al, Pt and Nb, the change between two solutes was 0.28 eV off, against 0.46 for predicting no change, and on ten in Fe it was 0.55 against 0.35, mostly since P and S were 1.1 and 0.7 eV too strong, with nearly every large change in the right direction. The measured values were about 0.6 of ours, so the error grows with the strength. Four pairs in hcp metals were checked, which is too few for a verdict. Ca and Y in Mg (−0.37 and −0.25 eV) were near the −0.32 and −0.27 that we derived from single boundaries' profiles (Mouhib 2024, whose own value from the peak is about −0.16, and Robson 2016). Co and Cr in Zr were too strong by 1.2 and 0.5 eV, against tracer diffusion's −0.07 and 0 (Corvalán Moya 2007), and the cause is unchecked. In an as-grown Ru film, which needn't be at equilibrium, one impurity that segregates in our calculation wasn't enriched at the boundaries (Wang and co-workers). Nothing checks the deepest site or the added volume, and the clean boundaries' energies, which the reports print, failed a check against hot metals, by threefold in W and Mo.", "properties": {"free energy of segregation to the boundaries": {"bar": "unchecked", "least_change_taken_as_resolved": "0.7 eV"}}, "failed": {"a clean boundary's energy": "an error in a change of 0.60 in the logarithm, against a bar of 0.30 and 0.50 for predicting no change"}}, "limits": "Three ordered boundaries stand for a polycrystal's. The sites fill independently, so solutes neither attract nor repel one another, beyond their own images 5 to 10 Å away. Whether the solute would dissolve or precipitate isn't tested. A site is set aside if the boundary rebuilds around it and stays so without the solute. In the small cell one grain can slide about 1 Å towards a solute. Such sites are kept, and their number is rough. A solute with no preference comes out near −0.05 eV, since the sites that are counted can make several monolayers. The boundaries in Ti, hcp Co and Au include twins or other boundaries of low energy, since some that are more general rebuild in the potential. r²SCAN in the DFT code gives hcp Co a fault of −75 mJ/m², against a measured 27 (Korner 1983), and magnetises Pd, which is held nonmagnetic here. The causes are unchecked. A solute with spin starts from one state in each cell, and no lower one is sought. In test cells of non-magnetic metals, of which only Cu's had a grain boundary, other starts lowered none by more than 0.13 eV, except Co in Au (0.7 eV). At the twist boundaries of Ti and hcp Co, the k-mesh lacks some of the cell's symmetry along its long axis, which the DFT code may warn of. The effect wasn't measured.", "values": [{"property": "volume that one dissolved atom adds", "value": 3.464, "unit": "Å³"}, {"property": "free energy of segregation to the boundaries", "value": -0.654, "unit": "eV"}, {"property": "segregation energy at the deepest site that was calculated", "value": -0.93, "unit": "eV"}], "free_energy_of_segregation_eV_by_kelvin": {"400": -0.733, "500": -0.713, "600": -0.694, "700": -0.678, "800": -0.664, "900": -0.654}, "report": "Ru is hcp here, with a = 2.704 Å, c = 4.262 Å and a bulk modulus of 339 GPa.\nIn the grain, Au (in place of one Ru, 12 neighbours at 2.69–2.74 Å and the next at 3.78) changes the volume by +3.46 Å³, or +26% of one Ru atom's. The learned potential PET-OMat relaxed that cell, and r²SCAN relaxed it further.\nThe energy to move one Au from the grain to each site, without vibrations, so that a negative one attracts it. The learned potential PET-OMat picked and first relaxed these sites, and r²SCAN in the DFT code relaxed them further wherever its forces asked for that. A site's number names a place in that clean boundary, and is the same for every solute in this metal. Its count can take in other sites that are nearly alike.\n  Σ7(21-30) tilt, clean 1.90 J/m² at 0 K:\n    -0.93 eV, counted as 6.6 sites/nm² (in place of one Ru, 0.1 Å from site 2, 10 neighbours at 2.64–2.85 Å and the next at 3.57)\n    -0.39 eV, counted as 6.6 sites/nm² (in place of one Ru, 0.1 Å from site 6, 12 neighbours at 2.62–2.99 Å and the next at 3.70)\n    -0.32 eV, counted as 6.6 sites/nm² (in place of one Ru, 0.1 Å from site 3, 9 neighbours at 2.49–2.79 Å and the next at 3.14)\n  (11-22) twin, clean 0.77 J/m² at 0 K:\n    -0.45 eV, counted as 8.5 sites/nm² (in place of one Ru, 0.1 Å from site 3, with like sites only 2.65 Å apart, 12 neighbours at 2.66–2.79 Å and the next at 3.76)\n    -0.26 eV, counted as 16.9 sites/nm² (in place of one Ru, 0.0 Å from site 1, with like sites only 2.50 Å apart, 11 neighbours at 2.59–2.80 Å and the next at 3.64)\n    -0.14 eV, counted as 16.9 sites/nm² (in place of one Ru, 0.0 Å from site 2, with like sites only 2.65 Å apart, 12 neighbours at 2.68–2.77 Å and the next at 3.72)\n  Σ7(0001) twist, clean 1.19 J/m² at 0 K:\n    -0.82 eV, counted as 4.5 sites/nm² (in place of one Ru, 0.2 Å from site 14, 12 neighbours at 2.74–2.81 Å and the next at 3.79)\n    -0.82 eV, counted as 4.5 sites/nm² (in place of one Ru, 0.2 Å from site 2, 10 neighbours at 2.51–2.80 Å and the next at 3.36)\n    -0.73 eV, counted as 2.3 sites/nm² (in place of one Ru, 0.2 Å from site 8, 10 neighbours at 2.51–2.80 Å and the next at 3.34)\n    Sites set aside, since the metal stayed rebuilt in the potential once the solute was gone: 1.\nTo the three boundaries together, at 900 K and a quarter of a monolayer, the free energy of segregation is -0.65 eV. It would be -0.71 without the vibrations and thermal expansion, which are the learned potential's, on the structures that it relaxed.", "cells": [{"cell": "clean grain", "k_mesh": [5, 5, 5], "energy_eV": -565507.420461315, "stress_GPa": [[-0.1759, 0.0, -0.0], [0.0, -0.1759, -0.0], [-0.0, -0.0, -0.1115]], "total_site_moment_bohr_magnetons": 0.0, "start_made_by": "the ideal lattice", "start_angstrom": {"symbols": ["Ru", "Ru", "Ru", "Ru", "Ru", "Ru", "Ru", "Ru", "Ru", "Ru", "Ru", "Ru", "Ru", "Ru", "Ru", "Ru", "Ru", "Ru", "Ru", "Ru", "Ru", "Ru", "Ru", "Ru", "Ru", "Ru", "Ru", "Ru", "Ru", "Ru", "Ru", "Ru", "Ru", "Ru", "Ru", "Ru", "Ru", "Ru", "Ru", "Ru", "Ru", "Ru", "Ru", "Ru", "Ru", "Ru", "Ru", "Ru", "Ru", "Ru", "Ru", "Ru", "Ru", "Ru", "Ru", "Ru", "Ru", "Ru", "Ru", "Ru", "Ru", "Ru", "Ru", "Ru", "Ru", "Ru", "Ru", "Ru", "Ru", "Ru", "Ru", "Ru", "Ru", "Ru", "Ru", "Ru", "Ru", "Ru", "Ru", "Ru", "Ru", "Ru", "Ru", "Ru", "Ru", "Ru", "Ru", "Ru", "Ru", "Ru", "Ru", "Ru", "Ru", "Ru", "Ru", "Ru"], "cell": [[10.8148, 0.0, 0.0], [-5.4074, 9.365892, 0.0], [0.0, 0.0, 12.7848]], "positions": [[0.0, 0.0, 0.0], [0.0, 1.560982, 2.1308], [0.0, 0.0, 4.2616], [0.0, 1.560982, 6.3924], [0.0, 0.0, 8.5232], [0.0, 1.560982, 10.654], [-1.35185, 2.341473, 0.0], [-1.35185, 3.902455, 2.1308], [-1.35185, 2.341473, 4.2616], [-1.35185, 3.902455, 6.3924], [-1.35185, 2.341473, 8.5232], [-1.35185, 3.902455, 10.654], [-2.7037, 4.682946, 0.0], [-2.7037, 6.243928, 2.1308], [-2.7037, 4.682946, 4.2616], [-2.7037, 6.243928, 6.3924], [-2.7037, 4.682946, 8.5232], [-2.7037, 6.243928, 10.654], [-4.05555, 7.024419, 0.0], [-4.05555, 8.585401, 2.1308], [-4.05555, 7.024419, 4.2616], [-4.05555, 8.585401, 6.3924], [-4.05555, 7.024419, 8.5232], [-4.05555, 8.585401, 10.654], [2.7037, 0.0, 0.0], [2.7037, 1.560982, 2.1308], [2.7037, 0.0, 4.2616], [2.7037, 1.560982, 6.3924], [2.7037, 0.0, 8.5232], [2.7037, 1.560982, 10.654], [1.35185, 2.341473, 0.0], [1.35185, 3.902455, 2.1308], [1.35185, 2.341473, 4.2616], [1.35185, 3.902455, 6.3924], [1.35185, 2.341473, 8.5232], [1.35185, 3.902455, 10.654], [0.0, 4.682946, 0.0], [0.0, 6.243928, 2.1308], [0.0, 4.682946, 4.2616], [0.0, 6.243928, 6.3924], [0.0, 4.682946, 8.5232], [0.0, 6.243928, 10.654], [-1.35185, 7.024419, 0.0], [-1.35185, 8.585401, 2.1308], [-1.35185, 7.024419, 4.2616], [-1.35185, 8.585401, 6.3924], [-1.35185, 7.024419, 8.5232], [-1.35185, 8.585401, 10.654], [5.4074, 0.0, 0.0], [5.4074, 1.560982, 2.1308], [5.4074, 0.0, 4.2616], [5.4074, 1.560982, 6.3924], [5.4074, 0.0, 8.5232], [5.4074, 1.560982, 10.654], [4.05555, 2.341473, 0.0], [4.05555, 3.902455, 2.1308], [4.05555, 2.341473, 4.2616], [4.05555, 3.902455, 6.3924], [4.05555, 2.341473, 8.5232], [4.05555, 3.902455, 10.654], [2.7037, 4.682946, 0.0], [2.7037, 6.243928, 2.1308], [2.7037, 4.682946, 4.2616], [2.7037, 6.243928, 6.3924], [2.7037, 4.682946, 8.5232], [2.7037, 6.243928, 10.654], [1.35185, 7.024419, 0.0], [1.35185, 8.585401, 2.1308], [1.35185, 7.024419, 4.2616], [1.35185, 8.585401, 6.3924], [1.35185, 7.024419, 8.5232], [1.35185, 8.585401, 10.654], [8.1111, 0.0, 0.0], [8.1111, 1.560982, 2.1308], [8.1111, 0.0, 4.2616], [8.1111, 1.560982, 6.3924], [8.1111, 0.0, 8.5232], [8.1111, 1.560982, 10.654], [6.75925, 2.341473, 0.0], [6.75925, 3.902455, 2.1308], [6.75925, 2.341473, 4.2616], [6.75925, 3.902455, 6.3924], [6.75925, 2.341473, 8.5232], [6.75925, 3.902455, 10.654], [5.4074, 4.682946, 0.0], [5.4074, 6.243928, 2.1308], [5.4074, 4.682946, 4.2616], [5.4074, 6.243928, 6.3924], [5.4074, 4.682946, 8.5232], [5.4074, 6.243928, 10.654], [4.05555, 7.024419, 0.0], [4.05555, 8.585401, 2.1308], [4.05555, 7.024419, 4.2616], [4.05555, 8.585401, 6.3924], [4.05555, 7.024419, 8.5232], [4.05555, 8.585401, 10.654]]}, "relaxed_by_dft_angstrom": {"symbols": ["Ru", "Ru", "Ru", "Ru", "Ru", "Ru", "Ru", "Ru", "Ru", "Ru", "Ru", "Ru", "Ru", "Ru", "Ru", "Ru", "Ru", "Ru", "Ru", "Ru", "Ru", "Ru", "Ru", "Ru", "Ru", "Ru", "Ru", "Ru", "Ru", "Ru", "Ru", "Ru", "Ru", "Ru", "Ru", "Ru", "Ru", "Ru", "Ru", "Ru", "Ru", "Ru", "Ru", "Ru", "Ru", "Ru", "Ru", "Ru", "Ru", "Ru", "Ru", "Ru", "Ru", "Ru", "Ru", "Ru", "Ru", "Ru", "Ru", "Ru", "Ru", "Ru", "Ru", "Ru", "Ru", "Ru", "Ru", "Ru", "Ru", "Ru", "Ru", "Ru", "Ru", "Ru", "Ru", "Ru", "Ru", "Ru", "Ru", "Ru", "Ru", "Ru", "Ru", "Ru", "Ru", "Ru", "Ru", "Ru", "Ru", "Ru", "Ru", "Ru", "Ru", "Ru", "Ru", "Ru"], "cell": [[10.8148, 0.0, 0.0], [-5.4074, 9.365892, 0.0], [0.0, 0.0, 12.7848]], "positions": [[-0.0, -0.0, -0.0], [0.0, 1.560982, 2.1308], [-0.0, -0.0, 4.2616], [0.0, 1.560982, 6.3924], [-0.0, -0.0, 8.5232], [0.0, 1.560982, 10.654], [-1.35185, 2.341473, -0.0], [-1.35185, 3.902455, 2.1308], [-1.35185, 2.341473, 4.2616], [-1.35185, 3.902455, 6.3924], [-1.35185, 2.341473, 8.5232], [-1.35185, 3.902455, 10.654], [-2.7037, 4.682946, -0.0], [-2.7037, 6.243928, 2.1308], [-2.7037, 4.682946, 4.2616], [-2.7037, 6.243928, 6.3924], [-2.7037, 4.682946, 8.5232], [-2.7037, 6.243928, 10.654], [-4.05555, 7.024419, -0.0], [-4.05555, 8.585401, 2.1308], [-4.05555, 7.024419, 4.2616], [-4.05555, 8.585401, 6.3924], [-4.05555, 7.024419, 8.5232], [-4.05555, 8.585401, 10.654], [2.7037, -0.0, -0.0], [2.7037, 1.560982, 2.1308], [2.7037, -0.0, 4.2616], [2.7037, 1.560982, 6.3924], [2.7037, -0.0, 8.5232], [2.7037, 1.560982, 10.654], [1.35185, 2.341473, -0.0], [1.35185, 3.902455, 2.1308], [1.35185, 2.341473, 4.2616], [1.35185, 3.902455, 6.3924], [1.35185, 2.341473, 8.5232], [1.35185, 3.902455, 10.654], [-0.0, 4.682946, -0.0], [0.0, 6.243928, 2.1308], [-0.0, 4.682946, 4.2616], [0.0, 6.243928, 6.3924], [-0.0, 4.682946, 8.5232], [0.0, 6.243928, 10.654], [-1.35185, 7.024419, -0.0], [-1.35185, 8.585401, 2.1308], [-1.35185, 7.024419, 4.2616], [-1.35185, 8.585401, 6.3924], [-1.35185, 7.024419, 8.5232], [-1.35185, 8.585401, 10.654], [5.4074, -0.0, -0.0], [5.4074, 1.560982, 2.1308], [5.4074, -0.0, 4.2616], [5.4074, 1.560982, 6.3924], [5.4074, -0.0, 8.5232], [5.4074, 1.560982, 10.654], [4.05555, 2.341473, -0.0], [4.05555, 3.902455, 2.1308], [4.05555, 2.341473, 4.2616], [4.05555, 3.902455, 6.3924], [4.05555, 2.341473, 8.5232], [4.05555, 3.902455, 10.654], [2.7037, 4.682946, -0.0], [2.7037, 6.243928, 2.1308], [2.7037, 4.682946, 4.2616], [2.7037, 6.243928, 6.3924], [2.7037, 4.682946, 8.5232], [2.7037, 6.243928, 10.654], [1.35185, 7.024419, -0.0], [1.35185, 8.585401, 2.1308], [1.35185, 7.024419, 4.2616], [1.35185, 8.585401, 6.3924], [1.35185, 7.024419, 8.5232], [1.35185, 8.585401, 10.654], [8.1111, -0.0, -0.0], [8.1111, 1.560982, 2.1308], [8.1111, -0.0, 4.2616], [8.1111, 1.560982, 6.3924], [8.1111, -0.0, 8.5232], [8.1111, 1.560982, 10.654], [6.75925, 2.341473, -0.0], [6.75925, 3.902455, 2.1308], [6.75925, 2.341473, 4.2616], [6.75925, 3.902455, 6.3924], [6.75925, 2.341473, 8.5232], [6.75925, 3.902455, 10.654], [5.4074, 4.682946, -0.0], [5.4074, 6.243928, 2.1308], [5.4074, 4.682946, 4.2616], [5.4074, 6.243928, 6.3924], [5.4074, 4.682946, 8.5232], [5.4074, 6.243928, 10.654], [4.05555, 7.024419, -0.0], [4.05555, 8.585401, 2.1308], [4.05555, 7.024419, 4.2616], [4.05555, 8.585401, 6.3924], [4.05555, 7.024419, 8.5232], [4.05555, 8.585401, 10.654]]}}, {"cell": "grain with one Au", "site": "in place of one Ru, 12 neighbours at 2.69–2.74 Å and the next at 3.78", "energy_from_the_grain_eV": 0.0, "k_mesh": [5, 5, 5], "energy_eV": -572778.7942059796, "stress_GPa": [[-0.9862, 0.0, -0.0], [0.0, -0.9862, -0.0], [-0.0, -0.0, -1.2103]], "total_site_moment_bohr_magnetons": 0.0, "start_made_by": "relaxation in the learned potential PET-OMat", "start_angstrom": {"symbols": ["Au", "Ru", "Ru", "Ru", "Ru", "Ru", "Ru", "Ru", "Ru", "Ru", "Ru", "Ru", "Ru", "Ru", "Ru", "Ru", "Ru", "Ru", "Ru", "Ru", "Ru", "Ru", "Ru", "Ru", "Ru", "Ru", "Ru", "Ru", "Ru", "Ru", "Ru", "Ru", "Ru", "Ru", "Ru", "Ru", "Ru", "Ru", "Ru", "Ru", "Ru", "Ru", "Ru", "Ru", "Ru", "Ru", "Ru", "Ru", "Ru", "Ru", "Ru", "Ru", "Ru", "Ru", "Ru", "Ru", "Ru", "Ru", "Ru", "Ru", "Ru", "Ru", "Ru", "Ru", "Ru", "Ru", "Ru", "Ru", "Ru", "Ru", "Ru", "Ru", "Ru", "Ru", "Ru", "Ru", "Ru", "Ru", "Ru", "Ru", "Ru", "Ru", "Ru", "Ru", "Ru", "Ru", "Ru", "Ru", "Ru", "Ru", "Ru", "Ru", "Ru", "Ru", "Ru", "Ru"], "cell": [[10.8148, 0.0, 0.0], [-5.4074, 9.365892, 0.0], [0.0, 0.0, 12.7848]], "positions": [[0.000944, 0.003896, 0.004883], [0.000944, 1.588648, 2.187055], [0.000944, 0.003896, 4.270401], [0.000944, 1.565379, 6.397283], [0.000944, 0.003896, 8.524165], [0.000944, 1.588648, 10.607512], [-1.372555, 2.382557, 0.004883], [-1.352825, 3.910756, 2.143174], [-1.354414, 2.349912, 4.272333], [-1.350798, 3.908196, 6.397283], [-1.354414, 2.349912, 8.522234], [-1.352825, 3.910756, 10.651392], [-2.697295, 4.689995, 0.004883], [-2.699901, 6.24396, 2.143174], [-2.703104, 4.686642, 4.269542], [-2.701105, 6.246996, 6.397283], [-2.703104, 4.686642, 8.525024], [-2.699901, 6.24396, 10.651392], [-4.033225, 6.990973, 0.004883], [-4.034021, 8.577413, 2.187055], [-4.052426, 7.023007, 4.272333], [-4.054172, 8.589047, 6.397283], [-4.052426, 7.023007, 8.522234], [-4.034021, 8.577413, 10.607512], [2.747674, 0.004051, 0.004883], [2.704211, 1.564628, 2.13548], [2.710331, 0.004663, 4.272333], [2.70523, 1.565217, 6.397283], [2.710331, 0.004663, 8.522234], [2.704211, 1.564628, 10.659086], [1.374443, 2.382557, 0.004883], [1.354713, 3.910756, 2.143174], [1.356302, 2.349912, 4.272333], [1.352686, 3.908196, 6.397283], [1.356302, 2.349912, 8.522234], [1.354713, 3.910756, 10.651392], [0.000944, 4.685977, 0.004883], [0.000944, 6.247824, 2.13598], [0.000944, 4.689893, 4.266858], [0.000944, 6.247824, 6.397283], [0.000944, 4.689893, 8.527709], [0.000944, 6.247824, 10.658586], [-1.351655, 7.028748, 0.004883], [-1.346132, 8.588757, 2.143174], [-1.348264, 7.02679, 4.266858], [-1.349363, 8.588282, 6.397283], [-1.348264, 7.02679, 8.527709], [-1.346132, 8.588757, 10.651392], [5.408344, -0.002409, 0.004883], [5.408344, 1.565934, 2.13964], [5.408344, 0.004298, 4.269542], [5.408344, 1.566361, 6.397283], [5.408344, 0.004298, 8.525024], [5.408344, 1.565934, 10.654926], [4.057063, 2.345698, 0.004883], [4.057408, 3.905824, 2.13964], [4.054887, 2.344441, 4.26692], [4.057778, 3.90561, 6.397283], [4.054887, 2.344441, 8.527646], [4.057408, 3.905824, 10.654926], [2.699183, 4.689995, 0.004883], [2.701789, 6.24396, 2.143174], [2.704992, 4.686642, 4.269542], [2.702993, 6.246996, 6.397283], [2.704992, 4.686642, 8.525024], [2.701789, 6.24396, 10.651392], [1.353543, 7.028748, 0.004883], [1.34802, 8.588757, 2.143174], [1.350152, 7.02679, 4.266858], [1.351251, 8.588282, 6.397283], [1.350152, 7.02679, 8.527709], [1.34802, 8.588757, 10.651392], [8.069014, 0.004051, 0.004883], [8.112477, 1.564628, 2.13548], [8.106357, 0.004663, 4.272333], [8.111458, 1.565217, 6.397283], [8.106357, 0.004663, 8.522234], [8.112477, 1.564628, 10.659086], [6.759625, 2.345698, 0.004883], [6.75928, 3.905824, 2.13964], [6.761801, 2.344441, 4.26692], [6.75891, 3.90561, 6.397283], [6.761801, 2.344441, 8.527646], [6.75928, 3.905824, 10.654926], [5.408344, 4.686186, 0.004883], [5.408344, 6.248325, 2.13548], [5.408344, 4.688698, 4.26692], [5.408344, 6.247148, 6.397283], [5.408344, 4.688698, 8.527646], [5.408344, 6.248325, 10.659086], [4.035113, 6.990973, 0.004883], [4.035909, 8.577413, 2.187055], [4.054314, 7.023007, 4.272333], [4.056061, 8.589047, 6.397283], [4.054314, 7.023007, 8.522234], [4.035909, 8.577413, 10.607512]]}, "relaxed_by_dft_angstrom": {"symbols": ["Au", "Ru", "Ru", "Ru", "Ru", "Ru", "Ru", "Ru", "Ru", "Ru", "Ru", "Ru", "Ru", "Ru", "Ru", "Ru", "Ru", "Ru", "Ru", "Ru", "Ru", "Ru", "Ru", "Ru", "Ru", "Ru", "Ru", "Ru", "Ru", "Ru", "Ru", "Ru", "Ru", "Ru", "Ru", "Ru", "Ru", "Ru", "Ru", "Ru", "Ru", "Ru", "Ru", "Ru", "Ru", "Ru", "Ru", "Ru", "Ru", "Ru", "Ru", "Ru", "Ru", "Ru", "Ru", "Ru", "Ru", "Ru", "Ru", "Ru", "Ru", "Ru", "Ru", "Ru", "Ru", "Ru", "Ru", "Ru", "Ru", "Ru", "Ru", "Ru", "Ru", "Ru", "Ru", "Ru", "Ru", "Ru", "Ru", "Ru", "Ru", "Ru", "Ru", "Ru", "Ru", "Ru", "Ru", "Ru", "Ru", "Ru", "Ru", "Ru", "Ru", "Ru", "Ru", "Ru"], "cell": [[10.8148, 0.0, 0.0], [-5.4074, 9.365892, 0.0], [0.0, 0.0, 12.7848]], "positions": [[0.000944, 0.003896, 0.004883], [0.000944, 1.587709, 2.18516], [0.000944, 0.003896, 4.275177], [0.000944, 1.566641, 6.397283], [0.000944, 0.003896, 8.51939], [0.000944, 1.587709, 10.609406], [-1.367358, 2.379476, 0.004883], [-1.354027, 3.909922, 2.141007], [-1.353328, 2.3501, 4.269774], [-1.351427, 3.906754, 6.397283], [-1.353328, 2.3501, 8.524793], [-1.354027, 3.909922, 10.653559], [-2.700042, 4.688409, 0.004883], [-2.701224, 6.243336, 2.141007], [-2.703765, 4.68626, 4.268194], [-2.702667, 6.247172, 6.397283], [-2.703765, 4.68626, 8.526372], [-2.701224, 6.243336, 10.653559], [-4.033295, 6.997015, 0.004883], [-4.034834, 8.577882, 2.18516], [-4.05172, 7.023853, 4.269774], [-4.05308, 8.588416, 6.397283], [-4.05172, 7.023853, 8.524793], [-4.034834, 8.577882, 10.609406], [2.742407, 0.001091, 0.004883], [2.704803, 1.56497, 2.134261], [2.709952, 0.003629, 4.269774], [2.705978, 1.565649, 6.397283], [2.709952, 0.003629, 8.524793], [2.704803, 1.56497, 10.660306], [1.369246, 2.379476, 0.004883], [1.355915, 3.909922, 2.141007], [1.355216, 2.3501, 4.269774], [1.353315, 3.906754, 6.397283], [1.355216, 2.3501, 8.524793], [1.355915, 3.909922, 10.653559], [0.000944, 4.684665, 0.004883], [0.000944, 6.247824, 2.136658], [0.000944, 4.687622, 4.265169], [0.000944, 6.247824, 6.397283], [0.000944, 4.687622, 8.529397], [0.000944, 6.247824, 10.657908], [-1.352792, 7.029404, 0.004883], [-1.346253, 8.590215, 2.141007], [-1.350231, 7.027925, 4.265169], [-1.350297, 8.589547, 6.397283], [-1.350231, 7.027925, 8.529397], [-1.346253, 8.590215, 10.653559], [5.408344, 0.000763, 0.004883], [5.408344, 1.564852, 2.138173], [5.408344, 0.005061, 4.268194], [5.408344, 1.566013, 6.397283], [5.408344, 0.005061, 8.526372], [5.408344, 1.564852, 10.656394], [4.056168, 2.345181, 0.004883], [4.056471, 3.906365, 2.138173], [4.054657, 2.344309, 4.265178], [4.057476, 3.905784, 6.397283], [4.054657, 2.344309, 8.529389], [4.056471, 3.906365, 10.656394], [2.70193, 4.688409, 0.004883], [2.703112, 6.243336, 2.141007], [2.705653, 4.68626, 4.268194], [2.704555, 6.247172, 6.397283], [2.705653, 4.68626, 8.526372], [2.703112, 6.243336, 10.653559], [1.35468, 7.029404, 0.004883], [1.348141, 8.590215, 2.141007], [1.352119, 7.027925, 4.265169], [1.352185, 8.589547, 6.397283], [1.352119, 7.027925, 8.529397], [1.348141, 8.590215, 10.653559], [8.074281, 0.001091, 0.004883], [8.111885, 1.56497, 2.134261], [8.106736, 0.003629, 4.269774], [8.11071, 1.565649, 6.397283], [8.106736, 0.003629, 8.524793], [8.111885, 1.56497, 10.660306], [6.76052, 2.345181, 0.004883], [6.760217, 3.906365, 2.138173], [6.762031, 2.344309, 4.265178], [6.759212, 3.905784, 6.397283], [6.762031, 2.344309, 8.529389], [6.760217, 3.906365, 10.656394], [5.408344, 4.687219, 0.004883], [5.408344, 6.247641, 2.134261], [5.408344, 4.688964, 4.265178], [5.408344, 6.246284, 6.397283], [5.408344, 4.688964, 8.529389], [5.408344, 6.247641, 10.660306], [4.035183, 6.997015, 0.004883], [4.036722, 8.577882, 2.18516], [4.053609, 7.023853, 4.269774], [4.054968, 8.588416, 6.397283], [4.053609, 7.023853, 8.524793], [4.036722, 8.577882, 10.609406]]}}, {"cell": "clean Σ7(21-30) tilt boundary", "k_mesh": [4, 5, 2], "energy_eV": -518367.3519199305, "stress_GPa": [[-1.9468, 0.0, -0.1943], [0.0, -1.3993, 0.0], [-0.1943, 0.0, 0.2941]], "total_site_moment_bohr_magnetons": 0.0, "start_made_by": "relaxation in the learned potential PET-OMat", "start_angstrom": {"symbols": ["Ru", "Ru", "Ru", "Ru", "Ru", "Ru", "Ru", "Ru", "Ru", "Ru", "Ru", "Ru", "Ru", "Ru", "Ru", "Ru", "Ru", "Ru", "Ru", "Ru", "Ru", "Ru", "Ru", "Ru", "Ru", "Ru", "Ru", "Ru", "Ru", "Ru", "Ru", "Ru", "Ru", "Ru", "Ru", "Ru", "Ru", "Ru", "Ru", "Ru", "Ru", "Ru", "Ru", "Ru", "Ru", "Ru", "Ru", "Ru", "Ru", "Ru", "Ru", "Ru", "Ru", "Ru", "Ru", "Ru", "Ru", "Ru", "Ru", "Ru", "Ru", "Ru", "Ru", "Ru", "Ru", "Ru", "Ru", "Ru", "Ru", "Ru", "Ru", "Ru", "Ru", "Ru", "Ru", "Ru", "Ru", "Ru", "Ru", "Ru", "Ru", "Ru", "Ru", "Ru", "Ru", "Ru", "Ru", "Ru"], "cell": [[8.5232, 0.0, 0.0], [0.0, 7.153318, 0.0], [1.70464, 0.0, 19.963102]], "positions": [[2.776011, 2.467743, 15.39918], [4.81435, 0.773659, 15.719902], [2.808859, 4.809463, 16.422258], [4.910156, 3.308868, 16.615351], [2.728512, 0.270566, 17.133561], [4.891483, 5.930057, 17.470215], [2.756211, 2.788362, 18.078582], [4.881137, 1.284975, 18.338855], [2.767071, 5.379304, 18.95498], [4.892705, 3.832356, 19.229319], [2.755168, 0.773532, 19.828741], [3.191268, 6.391709, 0.158224], [1.053731, 3.332886, 0.757645], [3.179365, 1.785938, 1.031984], [1.065299, 5.880266, 1.648109], [3.190225, 4.376879, 1.908382], [1.054953, 1.235184, 2.516749], [3.217925, 6.894676, 2.853404], [1.03628, 3.856374, 3.371614], [3.137577, 2.355778, 3.564706], [1.132086, 6.391582, 4.267062], [3.170425, 4.697498, 4.587784], [1.891945, 6.044402, 14.569336], [4.115206, 4.350318, 14.248614], [1.859097, 1.232805, 13.546257], [4.0194, 6.885527, 13.353165], [1.939445, 3.847225, 12.834955], [4.038073, 2.353398, 12.4983], [1.911745, 6.365021, 11.889934], [4.048419, 4.861634, 11.62966], [1.900885, 1.802645, 11.013536], [4.036851, 0.255697, 10.739197], [1.912788, 4.350191, 10.139775], [4.033648, 2.81505, 9.847189], [1.909585, 6.909545, 9.247768], [4.045551, 5.362597, 8.973429], [1.898017, 2.303607, 8.357304], [4.034691, 0.800221, 8.097031], [1.908363, 4.811843, 7.488664], [4.006992, 3.318017, 7.15201], [1.927036, 0.279715, 6.6338], [4.087339, 5.932437, 6.440707], [1.83123, 2.814923, 5.738351], [4.054491, 1.120839, 5.417629], [7.037611, 2.467743, 15.39918], [9.07595, 0.773659, 15.719902], [7.070459, 4.809463, 16.422258], [9.171756, 3.308868, 16.615351], [6.990112, 0.270566, 17.133561], [9.153083, 5.930057, 17.470215], [7.017811, 2.788362, 18.078582], [9.142737, 1.284975, 18.338855], [7.028671, 5.379304, 18.95498], [9.154305, 3.832356, 19.229319], [7.016768, 0.773532, 19.828741], [7.452868, 6.391709, 0.158224], [5.315331, 3.332886, 0.757645], [7.440965, 1.785938, 1.031984], [5.326899, 5.880266, 1.648109], [7.451825, 4.376879, 1.908382], [5.316553, 1.235184, 2.516749], [7.479525, 6.894676, 2.853404], [5.29788, 3.856374, 3.371614], [7.399177, 2.355778, 3.564706], [5.393686, 6.391582, 4.267062], [7.432025, 4.697498, 4.587784], [6.153545, 6.044402, 14.569336], [8.376806, 4.350318, 14.248614], [6.120697, 1.232805, 13.546257], [8.281, 6.885527, 13.353165], [6.201045, 3.847225, 12.834955], [8.299673, 2.353398, 12.4983], [6.173345, 6.365021, 11.889934], [8.310019, 4.861634, 11.62966], [6.162485, 1.802645, 11.013536], [8.298451, 0.255697, 10.739197], [6.174388, 4.350191, 10.139775], [8.295248, 2.81505, 9.847189], [6.171185, 6.909545, 9.247768], [8.307151, 5.362597, 8.973429], [6.159617, 2.303607, 8.357304], [8.296291, 0.800221, 8.097031], [6.169963, 4.811843, 7.488664], [8.268592, 3.318017, 7.15201], [6.188636, 0.279715, 6.6338], [8.348939, 5.932437, 6.440707], [6.09283, 2.814923, 5.738351], [8.316091, 1.120839, 5.417629]]}, "relaxed_by_dft_angstrom": {"symbols": ["Ru", "Ru", "Ru", "Ru", "Ru", "Ru", "Ru", "Ru", "Ru", "Ru", "Ru", "Ru", "Ru", "Ru", "Ru", "Ru", "Ru", "Ru", "Ru", "Ru", "Ru", "Ru", "Ru", "Ru", "Ru", "Ru", "Ru", "Ru", "Ru", "Ru", "Ru", "Ru", "Ru", "Ru", "Ru", "Ru", "Ru", "Ru", "Ru", "Ru", "Ru", "Ru", "Ru", "Ru", "Ru", "Ru", "Ru", "Ru", "Ru", "Ru", "Ru", "Ru", "Ru", "Ru", "Ru", "Ru", "Ru", "Ru", "Ru", "Ru", "Ru", "Ru", "Ru", "Ru", "Ru", "Ru", "Ru", "Ru", "Ru", "Ru", "Ru", "Ru", "Ru", "Ru", "Ru", "Ru", "Ru", "Ru", "Ru", "Ru", "Ru", "Ru", "Ru", "Ru", "Ru", "Ru", "Ru", "Ru"], "cell": [[8.5232, 0.0, 0.0], [0.0, 7.153318, 0.0], [1.70464, 0.0, 19.963102]], "positions": [[2.792939, 2.470579, 15.385663], [4.820038, 0.774963, 15.722525], [2.79721, 4.809615, 16.422747], [4.915034, 3.316141, 16.624051], [2.727698, 0.266132, 17.116726], [4.895806, 5.927528, 17.459346], [2.752251, 2.7919, 18.072593], [4.882865, 1.288611, 18.333454], [2.772863, 5.387952, 18.953972], [4.893718, 3.840813, 19.221853], [2.755332, 0.76991, 19.826138], [3.191104, 6.395331, 0.160826], [1.052719, 3.324428, 0.765111], [3.173573, 1.777289, 1.032992], [1.063571, 5.87663, 1.65351], [3.194185, 4.373341, 1.914371], [1.05063, 1.237713, 2.527618], [3.218738, 6.89911, 2.870238], [1.031402, 3.849101, 3.362913], [3.149226, 2.355627, 3.564217], [1.126398, 6.390279, 4.264439], [3.153497, 4.694662, 4.601301], [1.875017, 6.047238, 14.582852], [4.109518, 4.351622, 14.24599], [1.870746, 1.232956, 13.545768], [4.014522, 6.8928, 13.344464], [1.940258, 3.842791, 12.851789], [4.03375, 2.350869, 12.509169], [1.915705, 6.368559, 11.895922], [4.046691, 4.86527, 11.635061], [1.895093, 1.811293, 11.014543], [4.035839, 0.264154, 10.746662], [1.912624, 4.346569, 10.142377], [4.033812, 2.818672, 9.844587], [1.910598, 6.901087, 9.240302], [4.051343, 5.353948, 8.972421], [1.899745, 2.299971, 8.351903], [4.030731, 0.796682, 8.091042], [1.912686, 4.814372, 7.477795], [4.006178, 3.322451, 7.135175], [1.931914, 0.272442, 6.6425], [4.07569, 5.932286, 6.441196], [1.836918, 2.81362, 5.740974], [4.071419, 1.118003, 5.404112], [7.054539, 2.470579, 15.385663], [9.081638, 0.774963, 15.722525], [7.05881, 4.809615, 16.422747], [9.176634, 3.316141, 16.624051], [6.989298, 0.266132, 17.116726], [9.157406, 5.927528, 17.459346], [7.013851, 2.7919, 18.072593], [9.144465, 1.288611, 18.333454], [7.034463, 5.387952, 18.953972], [9.155318, 3.840813, 19.221853], [7.016932, 0.76991, 19.826138], [7.452704, 6.395331, 0.160826], [5.314319, 3.324428, 0.765111], [7.435173, 1.777289, 1.032992], [5.325171, 5.87663, 1.65351], [7.455785, 4.373341, 1.914371], [5.31223, 1.237713, 2.527618], [7.480338, 6.89911, 2.870238], [5.293002, 3.849101, 3.362913], [7.410826, 2.355627, 3.564217], [5.387998, 6.390279, 4.264439], [7.415097, 4.694662, 4.601301], [6.136617, 6.047238, 14.582852], [8.371118, 4.351622, 14.24599], [6.132346, 1.232956, 13.545768], [8.276122, 6.8928, 13.344464], [6.201858, 3.842791, 12.851789], [8.29535, 2.350869, 12.509169], [6.177305, 6.368559, 11.895922], [8.308291, 4.86527, 11.635061], [6.156693, 1.811293, 11.014543], [8.297439, 0.264154, 10.746662], [6.174224, 4.346569, 10.142377], [8.295412, 2.818672, 9.844587], [6.172198, 6.901087, 9.240302], [8.312943, 5.353948, 8.972421], [6.161345, 2.299971, 8.351903], [8.292331, 0.796682, 8.091042], [6.174286, 4.814372, 7.477795], [8.267778, 3.322451, 7.135175], [6.193514, 0.272442, 6.6425], [8.33729, 5.932286, 6.441196], [6.098518, 2.81362, 5.740974], [8.333019, 1.118003, 5.404112]]}}, {"cell": "Σ7(21-30) tilt boundary with one Au", "site": "in place of one Ru, 0.1 Å from site 2, 10 neighbours at 2.64–2.85 Å and the next at 3.57", "energy_from_the_grain_eV": -0.93, "k_mesh": [4, 5, 2], "energy_eV": -525639.6390259891, "stress_GPa": [[-2.5839, -0.078, 0.3931], [-0.078, -1.9722, 0.3409], [0.3931, 0.3409, -1.3601]], "total_site_moment_bohr_magnetons": 0.0, "start_made_by": "relaxation in the learned potential PET-OMat", "start_angstrom": {"symbols": ["Ru", "Ru", "Ru", "Ru", "Ru", "Ru", "Ru", "Ru", "Ru", "Ru", "Ru", "Ru", "Ru", "Ru", "Ru", "Ru", "Ru", "Ru", "Ru", "Ru", "Ru", "Ru", "Ru", "Ru", "Ru", "Ru", "Ru", "Ru", "Ru", "Ru", "Ru", "Ru", "Ru", "Ru", "Ru", "Ru", "Ru", "Ru", "Ru", "Ru", "Ru", "Ru", "Au", "Ru", "Ru", "Ru", "Ru", "Ru", "Ru", "Ru", "Ru", "Ru", "Ru", "Ru", "Ru", "Ru", "Ru", "Ru", "Ru", "Ru", "Ru", "Ru", "Ru", "Ru", "Ru", "Ru", "Ru", "Ru", "Ru", "Ru", "Ru", "Ru", "Ru", "Ru", "Ru", "Ru", "Ru", "Ru", "Ru", "Ru", "Ru", "Ru", "Ru", "Ru", "Ru", "Ru", "Ru", "Ru"], "cell": [[8.5232, 0.0, 0.0], [0.0, 7.153318, 0.0], [1.70464, 0.0, 19.963102]], "positions": [[2.807205, 2.477617, 15.381487], [4.828018, 0.790091, 15.727997], [2.815475, 4.817931, 16.426279], [4.931862, 3.327977, 16.618959], [2.743175, 0.277129, 17.116667], [4.914907, 5.940781, 17.454203], [2.770941, 2.803358, 18.062935], [4.902748, 1.304014, 18.328172], [2.793264, 5.404628, 18.948375], [4.915529, 3.855165, 19.210881], [2.779238, 0.788969, 19.820364], [3.212182, 6.414134, 0.154361], [1.075081, 3.342077, 0.74958], [3.202305, 1.797754, 1.025022], [1.086035, 5.891535, 1.645001], [3.225376, 4.390016, 1.881389], [1.08258, 1.255885, 2.509402], [3.239389, 6.912306, 2.869646], [1.0533, 3.878473, 3.307959], [3.222081, 2.377377, 3.549144], [1.127431, 6.424543, 4.265298], [3.19561, 4.777118, 4.543106], [1.857831, 6.04343, 14.599134], [4.101842, 4.3582, 14.251106], [1.857904, 1.225466, 13.557706], [3.997647, 6.890952, 13.360728], [1.926219, 3.834571, 12.870245], [4.016476, 2.344149, 12.53223], [1.898415, 6.362039, 11.915853], [4.028855, 4.857669, 11.654584], [1.875624, 1.81367, 11.024326], [4.015349, 0.25723, 10.76564], [1.891537, 4.335516, 10.164015], [4.018064, 2.805878, 9.864332], [1.888215, 6.873519, 9.260514], [4.040218, 5.347388, 9.003708], [1.879121, 2.27227, 8.407421], [4.006332, 0.779044, 8.102389], [1.893697, 4.85461, 7.546124], [4.013624, 3.317321, 7.190836], [1.896714, 0.216245, 6.667348], [4.061874, 5.885529, 6.454728], [1.776353, 2.804765, 5.698755], [4.060368, 1.078885, 5.388821], [7.069415, 2.476113, 15.382112], [9.090957, 0.78967, 15.728949], [7.076857, 4.817372, 16.425571], [9.193314, 3.32766, 16.619706], [7.005362, 0.276872, 17.115249], [9.176525, 5.94021, 17.453898], [7.032912, 2.803499, 18.063484], [9.164353, 1.303471, 18.331015], [7.05556, 5.404214, 18.947689], [9.177152, 3.854993, 19.211348], [7.039122, 0.785115, 19.819377], [7.475277, 6.412374, 0.154956], [5.342136, 3.338187, 0.748692], [7.459755, 1.794293, 1.027407], [5.350307, 5.895392, 1.642686], [7.472154, 4.38906, 1.891254], [5.345699, 1.251284, 2.51141], [7.501091, 6.913967, 2.861881], [5.327139, 3.867788, 3.343541], [7.442765, 2.367533, 3.569892], [5.403587, 6.408914, 4.267433], [7.437549, 4.708848, 4.57471], [6.118764, 6.044728, 14.600119], [8.364361, 4.357281, 14.251724], [6.120192, 1.226701, 13.557359], [8.260559, 6.889955, 13.362269], [6.188022, 3.834338, 12.871593], [8.281039, 2.343623, 12.53225], [6.15958, 6.361712, 11.918076], [8.290427, 4.857657, 11.654924], [6.136356, 1.803743, 11.034608], [8.278191, 0.256382, 10.768551], [6.15247, 4.33457, 10.172262], [8.269094, 2.80542, 9.865136], [6.147844, 6.894788, 9.264523], [8.278159, 5.346368, 9.004916], [6.13517, 2.278827, 8.375292], [8.266675, 0.778709, 8.114537], [6.14789, 4.806949, 7.513892], [8.20514, 3.313904, 7.197717], [6.161179, 0.246594, 6.665878], [8.30398, 5.891947, 6.460902], [6.079098, 2.827235, 5.74391], [8.239697, 1.067869, 5.436169]]}, "relaxed_by_dft_angstrom": {"symbols": ["Ru", "Ru", "Ru", "Ru", "Ru", "Ru", "Ru", "Ru", "Ru", "Ru", "Ru", "Ru", "Ru", "Ru", "Ru", "Ru", "Ru", "Ru", "Ru", "Ru", "Ru", "Ru", "Ru", "Ru", "Ru", "Ru", "Ru", "Ru", "Ru", "Ru", "Ru", "Ru", "Ru", "Ru", "Ru", "Ru", "Ru", "Ru", "Ru", "Ru", "Ru", "Ru", "Au", "Ru", "Ru", "Ru", "Ru", "Ru", "Ru", "Ru", "Ru", "Ru", "Ru", "Ru", "Ru", "Ru", "Ru", "Ru", "Ru", "Ru", "Ru", "Ru", "Ru", "Ru", "Ru", "Ru", "Ru", "Ru", "Ru", "Ru", "Ru", "Ru", "Ru", "Ru", "Ru", "Ru", "Ru", "Ru", "Ru", "Ru", "Ru", "Ru", "Ru", "Ru", "Ru", "Ru", "Ru", "Ru"], "cell": [[8.5232, 0.0, 0.0], [0.0, 7.153318, 0.0], [1.70464, 0.0, 19.963102]], "positions": [[2.807172, 2.474619, 15.382904], [4.833282, 0.792198, 15.727722], [2.822495, 4.817984, 16.427668], [4.934605, 3.328226, 16.615263], [2.74727, 0.275488, 17.113593], [4.919392, 5.941097, 17.448734], [2.776475, 2.803973, 18.063182], [4.908256, 1.303844, 18.323685], [2.801665, 5.406156, 18.948157], [4.921833, 3.855151, 19.209068], [2.785691, 0.790633, 19.818347], [3.220939, 6.415629, 0.153689], [1.086078, 3.341427, 0.746774], [3.206366, 1.799656, 1.021964], [1.093906, 5.889405, 1.645755], [3.232309, 4.392758, 1.877561], [1.095763, 1.251832, 2.495125], [3.24342, 6.914172, 2.859945], [1.066183, 3.874127, 3.314408], [3.238625, 2.373533, 3.537946], [1.137213, 6.426159, 4.268304], [3.214257, 4.765438, 4.540757], [1.85793, 6.04143, 14.599416], [4.099353, 4.360855, 14.251664], [1.849603, 1.226445, 13.558251], [3.994895, 6.890521, 13.362281], [1.922936, 3.833989, 12.871537], [4.012292, 2.346268, 12.539959], [1.893994, 6.362388, 11.918003], [4.019955, 4.860873, 11.656983], [1.868324, 1.813609, 11.029958], [4.009694, 0.257788, 10.766115], [1.884734, 4.334504, 10.163699], [4.009692, 2.801512, 9.863336], [1.881683, 6.873393, 9.257597], [4.032626, 5.351527, 9.003665], [1.865934, 2.282108, 8.409431], [3.99624, 0.783673, 8.109382], [1.883011, 4.835874, 7.560264], [4.00859, 3.313684, 7.200095], [1.880388, 0.225653, 6.663751], [4.051398, 5.89427, 6.455473], [1.771886, 2.790786, 5.695507], [4.03932, 1.084226, 5.408491], [7.068743, 2.474643, 15.382282], [9.095014, 0.791613, 15.728992], [7.08454, 4.818535, 16.426758], [9.195298, 3.326792, 16.617448], [7.01054, 0.275472, 17.113087], [9.181157, 5.939817, 17.450308], [7.037301, 2.803662, 18.06367], [9.17028, 1.303616, 18.328245], [7.063826, 5.40566, 18.947274], [9.183584, 3.853659, 19.209932], [7.045333, 0.786262, 19.8179], [7.483863, 6.413042, 0.154025], [5.352141, 3.337878, 0.745637], [7.467884, 1.79581, 1.023942], [5.359173, 5.895544, 1.640586], [7.483163, 4.390722, 1.890266], [5.358614, 1.250712, 2.498173], [7.506801, 6.91499, 2.859459], [5.337402, 3.868695, 3.3371], [7.457897, 2.368862, 3.562487], [5.400052, 6.421585, 4.268805], [7.451022, 4.711449, 4.565294], [6.117452, 6.042389, 14.600666], [8.363001, 4.358059, 14.251114], [6.114817, 1.224762, 13.556976], [8.259255, 6.887539, 13.364212], [6.184169, 3.834524, 12.874259], [8.275149, 2.344662, 12.534865], [6.155324, 6.358904, 11.918173], [8.283714, 4.85951, 11.656943], [6.128249, 1.806219, 11.039212], [8.273436, 0.257218, 10.770208], [6.144737, 4.333336, 10.172106], [8.26392, 2.80146, 9.866601], [6.140162, 6.896871, 9.266375], [8.27041, 5.348001, 9.005494], [6.124349, 2.277617, 8.377279], [8.260511, 0.778782, 8.124997], [6.135762, 4.808237, 7.520801], [8.192944, 3.309817, 7.206734], [6.14864, 0.251792, 6.668611], [8.304621, 5.881979, 6.465042], [6.077662, 2.837346, 5.737164], [8.209307, 1.056429, 5.440727]]}}, {"cell": "Σ7(21-30) tilt boundary with one Au", "site": "in place of one Ru, 0.1 Å from site 6, 12 neighbours at 2.62–2.99 Å and the next at 3.70", "energy_from_the_grain_eV": -0.395, "k_mesh": [4, 5, 2], "energy_eV": -525639.1239980619, "stress_GPa": [[-3.086, 0.1207, -0.0945], [0.1207, -2.1072, 0.1939], [-0.0945, 0.1939, -0.5303]], "total_site_moment_bohr_magnetons": 0.0, "start_made_by": "relaxation in the learned potential PET-OMat", "start_angstrom": {"symbols": ["Ru", "Ru", "Ru", "Ru", "Ru", "Ru", "Ru", "Ru", "Ru", "Ru", "Ru", "Ru", "Ru", "Ru", "Ru", "Ru", "Ru", "Ru", "Ru", "Ru", "Ru", "Ru", "Ru", "Ru", "Ru", "Ru", "Ru", "Ru", "Ru", "Ru", "Ru", "Ru", "Ru", "Ru", "Ru", "Ru", "Ru", "Ru", "Ru", "Ru", "Ru", "Ru", "Ru", "Ru", "Ru", "Ru", "Ru", "Ru", "Ru", "Ru", "Ru", "Ru", "Ru", "Ru", "Ru", "Ru", "Ru", "Ru", "Ru", "Ru", "Ru", "Ru", "Ru", "Ru", "Ru", "Ru", "Ru", "Ru", "Ru", "Ru", "Au", "Ru", "Ru", "Ru", "Ru", "Ru", "Ru", "Ru", "Ru", "Ru", "Ru", "Ru", "Ru", "Ru", "Ru", "Ru", "Ru", "Ru"], "cell": [[8.5232, 0.0, 0.0], [0.0, 7.153318, 0.0], [1.70464, 0.0, 19.963102]], "positions": [[2.789062, 2.452794, 15.405249], [4.81069, 0.777006, 15.739158], [2.782064, 4.794251, 16.446618], [4.91167, 3.314964, 16.637274], [2.728105, 0.256038, 17.133507], [4.898244, 5.920599, 17.462812], [2.751055, 2.783507, 18.091275], [4.883522, 1.283567, 18.344234], [2.773995, 5.38241, 18.966268], [4.893325, 3.835511, 19.232113], [2.755528, 0.762778, 19.838187], [3.191554, 6.390533, 0.169977], [1.052674, 3.319213, 0.776124], [3.17337, 1.772097, 1.041082], [1.063853, 5.872275, 1.663785], [3.194174, 4.369687, 1.922325], [1.050505, 1.232946, 2.536775], [3.21952, 6.895883, 2.877896], [1.031215, 3.846115, 3.369928], [3.146764, 2.353932, 3.567696], [1.126874, 6.386966, 4.270551], [3.154334, 4.693392, 4.608502], [1.888943, 6.051288, 14.583016], [4.042477, 4.407036, 14.294806], [1.86495, 1.237597, 13.553156], [4.009021, 6.922301, 13.335896], [1.943699, 3.853572, 12.844358], [3.983973, 2.342046, 12.516329], [1.914848, 6.384368, 11.888667], [4.00618, 4.887504, 11.62576], [1.895817, 1.814427, 11.006175], [4.024912, 0.27612, 10.738712], [1.913056, 4.357432, 10.130439], [4.033142, 2.828897, 9.847724], [1.910496, 6.914333, 9.229819], [4.04502, 5.3668, 8.964973], [1.901109, 2.31144, 8.353256], [4.029678, 0.809424, 8.08563], [1.913534, 4.8245, 7.469204], [4.005598, 3.331064, 7.135175], [1.933778, 0.280368, 6.636609], [4.078519, 5.941884, 6.441342], [1.838335, 2.816339, 5.742953], [4.078805, 1.124417, 5.403046], [7.065534, 2.444221, 15.412246], [9.093568, 0.773136, 15.734053], [7.059685, 4.796906, 16.429965], [9.179178, 3.314356, 16.647598], [6.990645, 0.263339, 17.116551], [9.155931, 5.920722, 17.470564], [7.013436, 2.787298, 18.08616], [9.143445, 1.2828, 18.34689], [7.033244, 5.381118, 18.961808], [9.154502, 3.835868, 19.236768], [7.016254, 0.763719, 19.834962], [7.451568, 6.389657, 0.171279], [5.312898, 3.3198, 0.773551], [7.43431, 1.771804, 1.04166], [5.324862, 5.87236, 1.659966], [7.455688, 4.369274, 1.922621], [5.311978, 1.233267, 2.53445], [7.480385, 6.89543, 2.878169], [5.292715, 3.847425, 3.36869], [7.405912, 2.353346, 3.568712], [5.389414, 6.387834, 4.269459], [7.416084, 4.69271, 4.606255], [6.106119, 6.075331, 14.614738], [8.42969, 4.373225, 14.282973], [6.143675, 1.229376, 13.566871], [8.279168, 6.887627, 13.356884], [6.198762, 3.853542, 12.912429], [8.348399, 2.347109, 12.500628], [6.176955, 6.413763, 11.880789], [8.3531, 4.877263, 11.626363], [6.156802, 1.781297, 10.996404], [8.30827, 0.272767, 10.742516], [6.171816, 4.363462, 10.100074], [8.296702, 2.827332, 9.847074], [6.172864, 6.91956, 9.245525], [8.319281, 5.36517, 8.966131], [6.162702, 2.309691, 8.350249], [8.294999, 0.808761, 8.087458], [6.176162, 4.821947, 7.491703], [8.270755, 3.330255, 7.133952], [6.196044, 0.281416, 6.641187], [8.331299, 5.942206, 6.440991], [6.098381, 2.821878, 5.746381], [8.337752, 1.124362, 5.40356]]}, "relaxed_by_dft_angstrom": {"symbols": ["Ru", "Ru", "Ru", "Ru", "Ru", "Ru", "Ru", "Ru", "Ru", "Ru", "Ru", "Ru", "Ru", "Ru", "Ru", "Ru", "Ru", "Ru", "Ru", "Ru", "Ru", "Ru", "Ru", "Ru", "Ru", "Ru", "Ru", "Ru", "Ru", "Ru", "Ru", "Ru", "Ru", "Ru", "Ru", "Ru", "Ru", "Ru", "Ru", "Ru", "Ru", "Ru", "Ru", "Ru", "Ru", "Ru", "Ru", "Ru", "Ru", "Ru", "Ru", "Ru", "Ru", "Ru", "Ru", "Ru", "Ru", "Ru", "Ru", "Ru", "Ru", "Ru", "Ru", "Ru", "Ru", "Ru", "Ru", "Ru", "Ru", "Ru", "Au", "Ru", "Ru", "Ru", "Ru", "Ru", "Ru", "Ru", "Ru", "Ru", "Ru", "Ru", "Ru", "Ru", "Ru", "Ru", "Ru", "Ru"], "cell": [[8.5232, 0.0, 0.0], [0.0, 7.153318, 0.0], [1.70464, 0.0, 19.963102]], "positions": [[2.791386, 2.448524, 15.408751], [4.817252, 0.783765, 15.735544], [2.774229, 4.788684, 16.448301], [4.912507, 3.314773, 16.633824], [2.728747, 0.253458, 17.125907], [4.895739, 5.921662, 17.459113], [2.751013, 2.77764, 18.091657], [4.880906, 1.280629, 18.343017], [2.776698, 5.380848, 18.966546], [4.890981, 3.834023, 19.230232], [2.756334, 0.760559, 19.839741], [3.193206, 6.389711, 0.169958], [1.054069, 3.319111, 0.774], [3.17302, 1.771267, 1.040107], [1.064917, 5.870347, 1.663006], [3.195483, 4.368481, 1.919803], [1.051601, 1.230836, 2.536388], [3.219898, 6.893432, 2.874735], [1.035736, 3.844193, 3.369123], [3.148439, 2.352712, 3.566236], [1.127657, 6.386907, 4.270882], [3.161887, 4.692084, 4.601699], [1.906794, 6.058753, 14.583952], [4.047566, 4.414643, 14.298503], [1.854581, 1.24782, 13.552964], [4.006769, 6.92621, 13.336646], [1.946967, 3.858776, 12.838083], [3.98819, 2.344234, 12.521618], [1.911191, 6.387958, 11.881086], [4.004399, 4.889728, 11.626933], [1.896463, 1.815066, 10.999789], [4.026921, 0.280358, 10.741019], [1.911535, 4.363583, 10.128781], [4.030662, 2.833121, 9.845142], [1.904544, 6.913921, 9.235563], [4.044842, 5.369893, 8.965305], [1.897714, 2.311261, 8.353014], [4.02621, 0.810851, 8.088337], [1.9082, 4.82179, 7.463558], [4.002334, 3.331806, 7.136828], [1.928815, 0.279119, 6.638522], [4.077504, 5.94204, 6.4427], [1.835808, 2.816428, 5.740953], [4.072255, 1.12433, 5.405451], [7.063026, 2.450225, 15.409903], [9.089423, 0.766476, 15.737896], [7.066984, 4.801441, 16.435437], [9.176384, 3.304305, 16.646054], [6.989175, 0.259936, 17.117709], [9.156666, 5.921896, 17.478825], [7.012782, 2.785995, 18.08295], [9.145304, 1.277579, 18.349566], [7.034357, 5.380753, 18.961388], [9.152601, 3.834899, 19.23698], [7.016223, 0.763757, 19.835401], [7.452529, 6.387297, 0.171604], [5.31366, 3.317818, 0.772245], [7.433775, 1.770529, 1.040571], [5.325244, 5.870701, 1.659624], [7.457877, 4.367446, 1.919995], [5.313782, 1.231796, 2.533643], [7.480839, 6.892122, 2.878212], [5.297676, 3.846207, 3.367988], [7.407633, 2.351745, 3.568474], [5.388875, 6.387185, 4.269542], [7.426434, 4.692591, 4.596338], [6.106715, 6.066508, 14.610431], [8.445188, 4.37684, 14.299339], [6.154288, 1.218727, 13.565481], [8.289455, 6.882085, 13.362706], [6.204234, 3.857785, 12.9154], [8.352241, 2.349867, 12.491367], [6.177807, 6.407801, 11.876663], [8.354798, 4.873969, 11.625633], [6.153543, 1.783387, 11.001251], [8.301808, 0.276606, 10.743728], [6.16786, 4.371049, 10.103567], [8.297266, 2.829204, 9.842513], [6.169353, 6.926851, 9.252882], [8.314031, 5.365133, 8.966497], [6.158597, 2.31198, 8.351595], [8.28977, 0.811042, 8.089045], [6.171308, 4.818933, 7.500535], [8.269125, 3.329886, 7.13595], [6.189081, 0.28332, 6.642241], [8.323765, 5.94185, 6.441083], [6.095906, 2.828527, 5.74684], [8.32956, 1.123971, 5.407231]]}}, {"cell": "Σ7(21-30) tilt boundary with one Au", "site": "in place of one Ru, 0.1 Å from site 3, 9 neighbours at 2.49–2.79 Å and the next at 3.14", "energy_from_the_grain_eV": -0.319, "k_mesh": [4, 5, 2], "energy_eV": -525639.0326521281, "stress_GPa": [[-2.8618, 0.054, -0.3075], [0.054, -2.125, -0.1911], [-0.3075, -0.1911, -1.2103]], "total_site_moment_bohr_magnetons": 0.0, "start_made_by": "relaxation in the learned potential PET-OMat", "start_angstrom": {"symbols": ["Ru", "Ru", "Ru", "Ru", "Ru", "Ru", "Ru", "Ru", "Ru", "Ru", "Ru", "Ru", "Ru", "Ru", "Ru", "Ru", "Ru", "Ru", "Ru", "Ru", "Ru", "Ru", "Ru", "Ru", "Ru", "Ru", "Ru", "Ru", "Ru", "Ru", "Ru", "Ru", "Ru", "Ru", "Ru", "Ru", "Ru", "Ru", "Ru", "Ru", "Ru", "Ru", "Ru", "Ru", "Ru", "Ru", "Ru", "Ru", "Ru", "Ru", "Ru", "Ru", "Ru", "Ru", "Ru", "Ru", "Ru", "Ru", "Ru", "Ru", "Ru", "Ru", "Ru", "Ru", "Ru", "Au", "Ru", "Ru", "Ru", "Ru", "Ru", "Ru", "Ru", "Ru", "Ru", "Ru", "Ru", "Ru", "Ru", "Ru", "Ru", "Ru", "Ru", "Ru", "Ru", "Ru", "Ru", "Ru"], "cell": [[8.5232, 0.0, 0.0], [0.0, 7.153318, 0.0], [1.70464, 0.0, 19.963102]], "positions": [[2.792275, 2.473054, 15.387393], [4.81333, 0.778111, 15.722044], [2.78964, 4.804647, 16.425649], [4.910025, 3.312951, 16.623707], [2.719191, 0.264185, 17.112882], [4.887804, 5.925911, 17.451717], [2.741407, 2.786883, 18.06906], [4.872326, 1.284606, 18.328801], [2.7628, 5.387838, 18.948929], [4.8808, 3.83948, 19.211312], [2.745822, 0.762797, 19.818646], [3.176887, 6.387688, 0.160299], [1.047483, 3.318309, 0.754185], [3.158207, 1.77547, 1.01914], [1.047392, 5.86957, 1.651805], [3.173215, 4.363551, 1.904671], [1.045867, 1.241726, 2.516535], [3.198624, 6.901661, 2.85329], [1.061461, 3.83568, 3.354594], [3.138935, 2.341314, 3.577741], [1.139904, 6.410917, 4.269147], [3.157962, 4.698168, 4.599811], [1.879661, 6.054444, 14.592893], [4.115134, 4.35772, 14.258981], [1.877314, 1.235226, 13.554234], [4.02085, 6.895494, 13.35633], [1.94865, 3.84682, 12.870479], [4.042504, 2.356197, 12.525391], [1.925676, 6.372086, 11.911263], [4.05808, 4.867713, 11.652291], [1.905639, 1.817456, 11.032174], [4.048644, 0.269253, 10.765174], [1.928083, 4.350635, 10.165172], [4.047577, 2.823899, 9.864074], [1.925958, 6.90731, 9.26406], [4.063307, 5.36109, 8.994801], [1.920561, 2.303458, 8.375864], [4.043854, 0.802214, 8.11724], [1.9369, 4.815918, 7.51061], [4.028647, 3.332084, 7.154363], [1.95179, 0.285087, 6.665791], [4.082548, 5.938223, 6.456256], [1.849878, 2.824139, 5.769471], [4.065956, 1.142483, 5.438346], [7.052866, 2.472555, 15.38595], [9.075996, 0.77764, 15.723247], [7.052047, 4.804168, 16.424607], [9.17197, 3.31301, 16.620903], [6.98082, 0.26385, 17.109715], [9.14961, 5.9248, 17.451434], [7.005338, 2.786621, 18.067756], [9.134311, 1.284651, 18.331502], [7.021051, 5.386862, 18.945984], [9.145773, 3.839851, 19.220078], [7.000326, 0.762631, 19.815451], [7.439249, 6.389694, 0.154451], [5.293024, 3.319236, 0.743438], [7.422699, 1.772055, 1.018235], [5.306049, 5.859514, 1.649858], [7.441918, 4.340959, 1.860499], [5.284124, 1.240377, 2.496628], [7.45651, 6.953651, 2.819476], [5.243366, 3.818459, 3.328891], [7.380053, 2.310081, 3.566522], [5.315575, 6.437077, 4.250881], [7.376778, 4.795962, 4.565805], [6.140976, 6.054835, 14.59197], [8.375796, 4.358944, 14.259585], [6.137202, 1.235166, 13.552335], [8.282225, 6.895913, 13.356108], [6.210078, 3.846471, 12.868159], [8.303823, 2.356133, 12.529262], [6.187303, 6.371734, 11.909796], [8.318889, 4.868184, 11.653772], [6.168817, 1.818291, 11.029059], [8.308179, 0.271501, 10.76616], [6.185214, 4.351733, 10.159137], [8.308865, 2.825601, 9.863986], [6.185036, 6.90321, 9.255064], [8.330091, 5.358324, 9.001965], [6.173702, 2.30022, 8.37281], [8.305619, 0.799186, 8.109551], [6.190718, 4.816663, 7.511662], [8.2893, 3.331483, 7.197028], [6.19672, 0.284404, 6.657957], [8.386663, 5.970994, 6.508753], [6.129109, 2.766164, 5.735345], [8.356551, 1.141025, 5.438237]]}, "relaxed_by_dft_angstrom": {"symbols": ["Ru", "Ru", "Ru", "Ru", "Ru", "Ru", "Ru", "Ru", "Ru", "Ru", "Ru", "Ru", "Ru", "Ru", "Ru", "Ru", "Ru", "Ru", "Ru", "Ru", "Ru", "Ru", "Ru", "Ru", "Ru", "Ru", "Ru", "Ru", "Ru", "Ru", "Ru", "Ru", "Ru", "Ru", "Ru", "Ru", "Ru", "Ru", "Ru", "Ru", "Ru", "Ru", "Ru", "Ru", "Ru", "Ru", "Ru", "Ru", "Ru", "Ru", "Ru", "Ru", "Ru", "Ru", "Ru", "Ru", "Ru", "Ru", "Ru", "Ru", "Ru", "Ru", "Ru", "Ru", "Ru", "Au", "Ru", "Ru", "Ru", "Ru", "Ru", "Ru", "Ru", "Ru", "Ru", "Ru", "Ru", "Ru", "Ru", "Ru", "Ru", "Ru", "Ru", "Ru", "Ru", "Ru", "Ru", "Ru"], "cell": [[8.5232, 0.0, 0.0], [0.0, 7.153318, 0.0], [1.70464, 0.0, 19.963102]], "positions": [[2.789455, 2.472486, 15.389849], [4.814519, 0.778634, 15.722029], [2.793399, 4.804948, 16.426356], [4.910213, 3.312176, 16.621975], [2.723017, 0.266084, 17.113467], [4.891325, 5.927555, 17.448991], [2.744646, 2.786316, 18.071557], [4.877248, 1.286134, 18.327312], [2.769167, 5.388088, 18.947538], [4.887105, 3.838306, 19.212118], [2.751782, 0.760447, 19.818879], [3.184873, 6.384424, 0.158587], [1.051896, 3.319576, 0.747541], [3.164162, 1.775856, 1.016262], [1.056199, 5.866102, 1.649244], [3.178977, 4.362812, 1.891605], [1.055695, 1.233299, 2.517895], [3.207388, 6.89745, 2.852977], [1.081102, 3.825882, 3.349424], [3.150173, 2.334633, 3.578195], [1.146629, 6.403237, 4.276636], [3.17364, 4.695881, 4.596792], [1.878473, 6.051036, 14.592198], [4.114288, 4.357524, 14.258229], [1.8758, 1.23344, 13.554688], [4.018776, 6.892408, 13.358007], [1.9439, 3.849398, 12.872695], [4.037223, 2.357948, 12.525588], [1.920517, 6.372224, 11.910001], [4.052762, 4.868992, 11.651665], [1.896574, 1.819092, 11.034483], [4.043321, 0.270719, 10.767675], [1.920694, 4.351615, 10.165572], [4.040754, 2.823383, 9.864976], [1.919009, 6.905644, 9.269274], [4.05483, 5.361985, 8.997182], [1.911352, 2.307444, 8.377196], [4.035095, 0.804272, 8.12185], [1.924204, 4.814457, 7.514621], [4.019748, 3.336596, 7.161893], [1.942047, 0.282795, 6.672958], [4.075164, 5.934893, 6.460983], [1.852196, 2.824128, 5.770256], [4.0506, 1.137843, 5.45288], [7.052462, 2.470703, 15.386283], [9.077836, 0.778728, 15.723324], [7.053943, 4.803624, 16.424529], [9.172722, 3.312562, 16.618964], [6.983856, 0.265685, 17.108381], [9.152859, 5.926448, 17.446008], [7.008845, 2.78554, 18.068774], [9.13931, 1.285534, 18.33206], [7.028027, 5.386775, 18.943845], [9.149023, 3.842632, 19.218775], [7.006848, 0.760452, 19.812736], [7.446641, 6.388296, 0.151107], [5.299247, 3.317661, 0.743406], [7.430643, 1.775412, 1.016941], [5.317161, 5.856551, 1.646877], [7.448327, 4.33599, 1.859193], [5.298045, 1.234375, 2.483958], [7.45883, 6.947238, 2.818085], [5.254334, 3.821818, 3.341328], [7.382859, 2.31687, 3.563751], [5.327578, 6.444548, 4.252596], [7.414257, 4.789188, 4.54743], [6.141303, 6.053798, 14.590844], [8.373763, 4.361049, 14.258998], [6.130774, 1.235322, 13.551411], [8.280127, 6.897106, 13.356653], [6.206315, 3.84746, 12.869901], [8.300047, 2.357509, 12.534977], [6.183153, 6.3727, 11.909852], [8.311274, 4.869764, 11.654214], [6.163118, 1.820588, 11.031945], [8.302901, 0.272541, 10.767122], [6.178281, 4.352427, 10.156661], [8.30298, 2.830264, 9.861596], [6.175316, 6.903194, 9.25844], [8.321405, 5.3609, 9.005332], [6.16522, 2.299553, 8.371604], [8.294569, 0.809449, 8.107978], [6.180526, 4.821043, 7.522089], [8.279463, 3.327552, 7.19197], [6.18711, 0.283055, 6.659561], [8.379936, 5.97991, 6.511952], [6.109136, 2.784406, 5.735071], [8.348591, 1.138969, 5.429005]]}}, {"cell": "clean (11-22) twin boundary", "k_mesh": [5, 5, 2], "energy_eV": -471251.61963105586, "stress_GPa": [[1.8758, 0.0, -0.0], [0.0, 1.0378, 0.0626], [-0.0, 0.0626, -0.0302]], "total_site_moment_bohr_magnetons": 0.0, "start_made_by": "relaxation in the learned potential PET-OMat", "start_angstrom": {"symbols": ["Ru", "Ru", "Ru", "Ru", "Ru", "Ru", "Ru", "Ru", "Ru", "Ru", "Ru", "Ru", "Ru", "Ru", "Ru", "Ru", "Ru", "Ru", "Ru", "Ru", "Ru", "Ru", "Ru", "Ru", "Ru", "Ru", "Ru", "Ru", "Ru", "Ru", "Ru", "Ru", "Ru", "Ru", "Ru", "Ru", "Ru", "Ru", "Ru", "Ru", "Ru", "Ru", "Ru", "Ru", "Ru", "Ru", "Ru", "Ru", "Ru", "Ru", "Ru", "Ru", "Ru", "Ru", "Ru", "Ru", "Ru", "Ru", "Ru", "Ru", "Ru", "Ru", "Ru", "Ru", "Ru", "Ru", "Ru", "Ru", "Ru", "Ru", "Ru", "Ru", "Ru", "Ru", "Ru", "Ru", "Ru", "Ru", "Ru", "Ru"], "cell": [[4.682946, 5.046903, -0.0], [-4.682946, 5.046903, -0.0], [0.0, -1.429956, 23.09771]], "positions": [[1.936356, 5.600171, 18.012226], [-1.932537, 3.076719, 18.012226], [-0.398132, -0.16113, 19.093845], [0.40195, 2.362321, 19.093845], [1.94678, 4.169196, 20.263036], [-1.942961, 1.645745, 20.263036], [-0.384989, 3.447389, 21.38852], [0.388808, 0.923937, 21.38852], [-2.73082, 2.715819, 22.542495], [2.734638, 5.239271, 22.542495], [-0.389347, 8.474634, 0.574299], [0.393165, 5.951182, 0.574299], [1.956483, 2.696162, 1.728274], [-1.952665, 5.219613, 1.728274], [-0.394693, 7.021257, 2.853759], [-4.284434, 4.497806, 2.853759], [-2.739604, 6.30468, 4.02295], [2.743423, 3.781229, 4.02295], [-0.405117, 5.590282, 5.104569], [0.408935, 8.113734, 5.104569], [-0.401537, 6.307587, 16.762403], [0.405355, 3.784136, 16.762403], [1.936608, 5.595296, 15.511534], [2.750156, 3.071845, 15.511534], [-0.398147, 4.881123, 14.43096], [0.401965, 2.357672, 14.43096], [1.9464, 4.161735, 13.259635], [-1.942581, 1.638284, 13.259635], [-0.386938, 3.440941, 12.138965], [0.390757, 5.964393, 12.138965], [1.954535, 2.702609, 10.977829], [2.73223, 5.22606, 10.977829], [-0.395073, 1.981815, 9.85716], [0.398891, 4.505266, 9.85716], [1.943326, 6.30933, 8.685835], [2.743438, 3.785878, 8.685835], [-0.404865, 5.595157, 7.605261], [0.408683, 3.071705, 7.605261], [1.939936, 4.882866, 6.354392], [-1.936118, 7.406317, 6.354392], [-2.74659, 5.600171, 18.012226], [2.750408, 3.076719, 18.012226], [-0.398132, 4.885773, 19.093845], [0.40195, 7.409224, 19.093845], [-2.736166, 4.169196, 20.263036], [-1.942961, 6.692647, 20.263036], [4.297956, 3.447389, 21.38852], [0.388808, 5.97084, 21.38852], [1.952126, 2.715819, 22.542495], [-1.948308, 5.239271, 22.542495], [-0.389347, 3.427731, 0.574299], [0.393165, 0.904279, 0.574299], [1.956483, 7.743064, 1.728274], [2.730281, 5.219613, 1.728274], [-0.394693, 1.974354, 2.853759], [0.398511, 4.497806, 2.853759], [1.943341, 6.30468, 4.02295], [-1.939523, 3.781229, 4.02295], [-0.405117, 0.54338, 5.104569], [0.408935, 3.066831, 5.104569], [-0.401537, 1.260684, 16.762403], [-4.277591, 3.784136, 16.762403], [-2.746338, 5.595296, 15.511534], [-1.93279, 3.071845, 15.511534], [-0.398147, -0.16578, 14.43096], [0.401965, 7.404574, 14.43096], [-2.736546, 4.161735, 13.259635], [-1.942581, 6.685187, 13.259635], [-0.386938, 8.487844, 12.138965], [0.390757, 0.91749, 12.138965], [-2.728411, 2.702609, 10.977829], [-1.950716, 5.22606, 10.977829], [-0.395073, 7.028718, 9.85716], [-4.284054, 4.505266, 9.85716], [-2.73962, 6.30933, 8.685835], [-1.939508, 3.785878, 8.685835], [-0.404865, 0.548254, 7.605261], [0.408683, 8.118608, 7.605261], [-2.743009, 4.882866, 6.354392], [-1.936118, 2.359414, 6.354392]]}, "relaxed_by_dft_angstrom": {"symbols": ["Ru", "Ru", "Ru", "Ru", "Ru", "Ru", "Ru", "Ru", "Ru", "Ru", "Ru", "Ru", "Ru", "Ru", "Ru", "Ru", "Ru", "Ru", "Ru", "Ru", "Ru", "Ru", "Ru", "Ru", "Ru", "Ru", "Ru", "Ru", "Ru", "Ru", "Ru", "Ru", "Ru", "Ru", "Ru", "Ru", "Ru", "Ru", "Ru", "Ru", "Ru", "Ru", "Ru", "Ru", "Ru", "Ru", "Ru", "Ru", "Ru", "Ru", "Ru", "Ru", "Ru", "Ru", "Ru", "Ru", "Ru", "Ru", "Ru", "Ru", "Ru", "Ru", "Ru", "Ru", "Ru", "Ru", "Ru", "Ru", "Ru", "Ru", "Ru", "Ru", "Ru", "Ru", "Ru", "Ru", "Ru", "Ru", "Ru", "Ru"], "cell": [[4.682946, 5.046903, 0.0], [-4.682946, 5.046903, 0.0], [0.0, -1.429956, 23.09771]], "positions": [[1.939258, 5.599033, 18.01309], [-1.93544, 3.075581, 18.01309], [-0.406529, -0.155664, 19.085657], [0.410347, 2.367787, 19.085657], [1.948109, 4.169616, 20.267463], [-1.94429, 1.646165, 20.267463], [-0.388038, 3.449269, 21.385978], [0.391856, 0.925818, 21.385978], [-2.73107, 2.711311, 22.546359], [2.734889, 5.234763, 22.546359], [-0.389597, 8.479142, 0.570435], [0.393416, 5.95569, 0.570435], [1.953435, 2.694281, 1.730817], [-1.949617, 5.217732, 1.730817], [-0.393364, 7.020837, 2.849332], [-4.285763, 4.497385, 2.849332], [-2.748002, 6.299214, 4.031138], [2.75182, 3.775763, 4.031138], [-0.402215, 5.59142, 5.103704], [0.406033, 8.114872, 5.103704], [-0.407131, 6.328487, 16.761617], [0.41095, 3.805036, 16.761617], [1.941139, 5.592477, 15.512982], [2.745625, 3.069026, 15.512982], [-0.407214, 4.881771, 14.439165], [0.411032, 2.35832, 14.439165], [1.949992, 4.158378, 13.253565], [-1.946174, 1.634926, 13.253565], [-0.389799, 3.446224, 12.144681], [0.393618, 5.969675, 12.144681], [1.951674, 2.697327, 10.972114], [2.735091, 5.220778, 10.972114], [-0.391481, 1.985172, 9.86323], [0.395299, 4.508624, 9.86323], [1.934259, 6.308682, 8.67763], [2.752505, 3.78523, 8.67763], [-0.400334, 5.597976, 7.603812], [0.404152, 3.074524, 7.603812], [1.934342, 4.861966, 6.355178], [-1.930523, 7.385417, 6.355178], [-2.743688, 5.599033, 18.01309], [2.747506, 3.075581, 18.01309], [-0.406529, 4.891239, 19.085657], [0.410347, 7.41469, 19.085657], [-2.734837, 4.169616, 20.267463], [-1.94429, 6.693068, 20.267463], [4.294908, 3.449269, 21.385978], [0.391856, 5.972721, 21.385978], [1.951876, 2.711311, 22.546359], [-1.948057, 5.234763, 22.546359], [-0.389597, 3.432239, 0.570435], [0.393416, 0.908787, 0.570435], [1.953435, 7.741184, 1.730817], [2.733329, 5.217732, 1.730817], [-0.393364, 1.973934, 2.849332], [0.397183, 4.497385, 2.849332], [1.934944, 6.299214, 4.031138], [-1.931126, 3.775763, 4.031138], [-0.402215, 0.544517, 5.103704], [0.406033, 3.067969, 5.103704], [-0.407131, 1.281584, 16.761617], [-4.271996, 3.805036, 16.761617], [-2.741807, 5.592477, 15.512982], [-1.937321, 3.069026, 15.512982], [-0.407214, -0.165132, 14.439165], [0.411032, 7.405223, 14.439165], [-2.732954, 4.158378, 13.253565], [-1.946174, 6.681829, 13.253565], [-0.389799, 8.493127, 12.144681], [0.393618, 0.922772, 12.144681], [-2.731272, 2.697327, 10.972114], [-1.947855, 5.220778, 10.972114], [-0.391481, 7.032075, 9.86323], [-4.287647, 4.508624, 9.86323], [-2.748687, 6.308682, 8.67763], [-1.930441, 3.78523, 8.67763], [-0.400334, 0.551073, 7.603812], [0.404152, 8.121427, 7.603812], [-2.748604, 4.861966, 6.355178], [-1.930523, 2.338514, 6.355178]]}}, {"cell": "(11-22) twin boundary with one Au", "site": "in place of one Ru, 0.1 Å from site 3, with like sites only 2.65 Å apart, 12 neighbours at 2.66–2.79 Å and the next at 3.76", "energy_from_the_grain_eV": -0.448, "k_mesh": [5, 5, 2], "energy_eV": -478523.4442395296, "stress_GPa": [[0.9234, -0.1234, 0.0069], [-0.1234, 0.0643, 0.0753], [0.0069, 0.0753, -1.0885]], "total_site_moment_bohr_magnetons": 0.0, "start_made_by": "relaxation in the learned potential PET-OMat", "start_angstrom": {"symbols": ["Ru", "Ru", "Ru", "Ru", "Ru", "Ru", "Ru", "Ru", "Ru", "Ru", "Ru", "Ru", "Ru", "Ru", "Ru", "Ru", "Ru", "Ru", "Ru", "Ru", "Ru", "Ru", "Ru", "Ru", "Ru", "Ru", "Ru", "Ru", "Ru", "Ru", "Ru", "Ru", "Ru", "Ru", "Ru", "Ru", "Ru", "Ru", "Ru", "Ru", "Ru", "Ru", "Ru", "Ru", "Ru", "Ru", "Ru", "Ru", "Ru", "Ru", "Ru", "Ru", "Ru", "Ru", "Ru", "Ru", "Ru", "Ru", "Ru", "Ru", "Ru", "Au", "Ru", "Ru", "Ru", "Ru", "Ru", "Ru", "Ru", "Ru", "Ru", "Ru", "Ru", "Ru", "Ru", "Ru", "Ru", "Ru", "Ru", "Ru"], "cell": [[4.682946, 5.046903, 0.0], [-4.682946, 5.046903, 0.0], [0.0, -1.429956, 23.09771]], "positions": [[1.94544, 5.597161, 18.026834], [-1.894347, 3.072893, 18.04265], [-0.41066, -0.126808, 19.13128], [0.416135, 2.374141, 19.087576], [1.9495, 4.171416, 20.282543], [-1.944917, 1.647612, 20.287162], [-0.383442, 3.453956, 21.401681], [0.396416, 0.930815, 21.404435], [-2.726835, 2.717424, 22.562077], [2.734625, 5.23833, 22.56156], [-0.385444, 8.481521, 0.581723], [0.397868, 5.956894, 0.585323], [1.956846, 2.697292, 1.741121], [-1.946764, 5.221485, 1.741948], [-0.390924, 7.023852, 2.857914], [-4.282795, 4.499908, 2.857854], [-2.745362, 6.302175, 4.037958], [2.754655, 3.778663, 4.038163], [-0.398286, 5.594011, 5.108382], [0.408283, 8.117304, 5.108735], [-0.41113, 6.268223, 16.76524], [0.414474, 3.803173, 16.765748], [1.948496, 5.590294, 15.509892], [2.709898, 3.053593, 15.508508], [-0.395283, 4.885555, 14.429592], [0.415845, 2.363616, 14.446969], [1.951129, 4.159646, 13.24831], [-1.947145, 1.635544, 13.243654], [-0.384985, 3.45036, 12.1387], [0.396453, 5.978289, 12.148476], [1.954463, 2.69828, 10.970293], [2.734722, 5.223967, 10.967117], [-0.388954, 1.98819, 9.860504], [0.399532, 4.508481, 9.858623], [1.936652, 6.310425, 8.676829], [2.755734, 3.786962, 8.677276], [-0.397079, 5.600817, 7.605649], [0.407036, 3.076941, 7.60511], [1.9379, 4.864138, 6.357669], [-1.927768, 7.386582, 6.358205], [-2.72769, 5.620567, 18.038016], [2.712215, 3.060598, 18.026672], [-0.394786, 4.896058, 19.105165], [0.417284, 7.395201, 19.136815], [-2.728091, 4.169708, 20.277637], [-1.93687, 6.69446, 20.284999], [4.296793, 3.457934, 21.406823], [0.394939, 5.982127, 21.392343], [1.954688, 2.712474, 22.557839], [-1.945384, 5.238475, 22.5571], [-0.387318, 3.435624, 0.582791], [0.396599, 0.912611, 0.582457], [1.955762, 7.743866, 1.74146], [2.73628, 5.220261, 1.740772], [-0.390609, 1.976412, 2.858095], [0.399889, 4.499874, 2.857134], [1.937877, 6.302035, 4.038118], [-1.928474, 3.778883, 4.038313], [-0.398439, 0.547057, 5.108395], [0.408377, 3.070525, 5.10887], [-0.400886, 1.31669, 16.766558], [-4.264412, 3.760659, 16.76687], [-2.72585, 5.614836, 15.497654], [-1.897128, 3.065995, 15.494031], [-0.411323, -0.137737, 14.403328], [0.417947, 7.384096, 14.397631], [-2.726413, 4.158369, 13.253267], [-1.938907, 6.682164, 13.245228], [-0.387825, 8.501734, 12.133333], [0.398253, 0.92707, 12.136334], [-2.727168, 2.703364, 10.966088], [-1.945075, 5.223684, 10.971488], [-0.387194, 7.034054, 9.861742], [-4.28486, 4.511086, 9.861198], [-2.745253, 6.310773, 8.6775], [-1.927166, 3.788121, 8.676049], [-0.396882, 0.553482, 7.605567], [0.407192, 8.123719, 7.604556], [-2.745423, 4.864197, 6.357998], [-1.927759, 2.339929, 6.358044]]}, "relaxed_by_dft_angstrom": {"symbols": ["Ru", "Ru", "Ru", "Ru", "Ru", "Ru", "Ru", "Ru", "Ru", "Ru", "Ru", "Ru", "Ru", "Ru", "Ru", "Ru", "Ru", "Ru", "Ru", "Ru", "Ru", "Ru", "Ru", "Ru", "Ru", "Ru", "Ru", "Ru", "Ru", "Ru", "Ru", "Ru", "Ru", "Ru", "Ru", "Ru", "Ru", "Ru", "Ru", "Ru", "Ru", "Ru", "Ru", "Ru", "Ru", "Ru", "Ru", "Ru", "Ru", "Ru", "Ru", "Ru", "Ru", "Ru", "Ru", "Ru", "Ru", "Ru", "Ru", "Ru", "Ru", "Au", "Ru", "Ru", "Ru", "Ru", "Ru", "Ru", "Ru", "Ru", "Ru", "Ru", "Ru", "Ru", "Ru", "Ru", "Ru", "Ru", "Ru", "Ru"], "cell": [[4.682946, 5.046903, 0.0], [-4.682946, 5.046903, 0.0], [0.0, -1.429956, 23.09771]], "positions": [[1.94444, 5.59968, 18.021818], [-1.890282, 3.06825, 18.040985], [-0.414386, -0.12523, 19.134166], [0.414322, 2.370783, 19.084608], [1.949058, 4.169251, 20.282751], [-1.951091, 1.649296, 20.290776], [-0.383725, 3.453038, 21.402126], [0.396983, 0.92829, 21.40841], [-2.727474, 2.718863, 22.563129], [2.737349, 5.23872, 22.560628], [-0.386105, 8.482794, 0.58515], [0.397194, 5.958582, 0.590912], [1.955949, 2.698643, 1.741101], [-1.947523, 5.221131, 1.742151], [-0.390896, 7.024389, 2.858278], [-4.283352, 4.500107, 2.859445], [-2.745978, 6.301005, 4.037181], [2.753891, 3.778147, 4.038421], [-0.39903, 5.593649, 5.110188], [0.408302, 8.116917, 5.10914], [-0.417634, 6.273024, 16.766145], [0.411675, 3.799727, 16.766357], [1.947369, 5.593017, 15.513488], [2.71607, 3.056281, 15.506076], [-0.395176, 4.883427, 14.427817], [0.416051, 2.361654, 14.450785], [1.950601, 4.157234, 13.247523], [-1.951865, 1.636848, 13.239827], [-0.385237, 3.449274, 12.138106], [0.395423, 5.977662, 12.149477], [1.953219, 2.696942, 10.96926], [2.736619, 5.224911, 10.967271], [-0.389411, 1.988186, 9.858503], [0.400192, 4.5107, 9.853467], [1.936226, 6.309066, 8.677578], [2.756182, 3.787808, 8.678588], [-0.398836, 5.60003, 7.604642], [0.405828, 3.076972, 7.604875], [1.938702, 4.865719, 6.357963], [-1.929248, 7.389017, 6.357814], [-2.722445, 5.620637, 18.042173], [2.717203, 3.063302, 18.02951], [-0.394263, 4.893588, 19.106705], [0.410804, 7.39424, 19.137835], [-2.728762, 4.171012, 20.27716], [-1.93099, 6.695275, 20.288541], [4.298642, 3.459223, 21.405498], [0.39307, 5.981405, 21.389697], [1.952061, 2.711949, 22.559659], [-1.946189, 5.241056, 22.558427], [-0.387788, 3.436203, 0.584945], [0.396472, 0.909692, 0.580334], [1.956156, 7.742117, 1.74085], [2.737123, 5.221457, 1.740945], [-0.389241, 1.978021, 2.858725], [0.399054, 4.501694, 2.857881], [1.938316, 6.303224, 4.038262], [-1.927838, 3.779905, 4.038481], [-0.400569, 0.547688, 5.108164], [0.409562, 3.071012, 5.108865], [-0.391516, 1.306049, 16.767219], [-4.264969, 3.753328, 16.767433], [-2.719822, 5.613021, 15.493032], [-1.891611, 3.061093, 15.493448], [-0.414804, -0.134604, 14.400526], [0.412922, 7.385303, 14.397381], [-2.726577, 4.159724, 13.252799], [-1.932035, 6.684637, 13.242079], [-0.386051, 8.501864, 12.134368], [0.398956, 0.924265, 12.130857], [-2.727253, 2.705596, 10.965034], [-1.945447, 5.227627, 10.970049], [-0.387731, 7.036484, 9.85867], [-4.284975, 4.510142, 9.863311], [-2.745944, 6.311876, 8.677306], [-1.928074, 3.787212, 8.676625], [-0.396977, 0.552622, 7.603296], [0.407616, 8.123183, 7.604445], [-2.745011, 4.865786, 6.358408], [-1.928577, 2.342439, 6.357694]]}}, {"cell": "(11-22) twin boundary with one Au", "site": "in place of one Ru, 0.0 Å from site 1, with like sites only 2.50 Å apart, 11 neighbours at 2.59–2.80 Å and the next at 3.64", "energy_from_the_grain_eV": -0.258, "k_mesh": [5, 5, 2], "energy_eV": -478523.2502843936, "stress_GPa": [[0.9761, -0.092, -0.1366], [-0.092, 0.0989, 0.2693], [-0.1366, 0.2693, -1.3547]], "total_site_moment_bohr_magnetons": 0.0, "start_made_by": "relaxation in the learned potential PET-OMat", "start_angstrom": {"symbols": ["Ru", "Ru", "Ru", "Ru", "Ru", "Ru", "Ru", "Ru", "Ru", "Ru", "Ru", "Ru", "Ru", "Ru", "Ru", "Ru", "Ru", "Ru", "Ru", "Ru", "Ru", "Ru", "Ru", "Ru", "Ru", "Ru", "Ru", "Ru", "Ru", "Ru", "Ru", "Ru", "Ru", "Ru", "Ru", "Ru", "Ru", "Ru", "Ru", "Ru", "Ru", "Ru", "Ru", "Ru", "Ru", "Ru", "Ru", "Ru", "Ru", "Ru", "Ru", "Ru", "Ru", "Ru", "Ru", "Ru", "Ru", "Ru", "Ru", "Ru", "Ru", "Ru", "Ru", "Ru", "Ru", "Ru", "Ru", "Ru", "Ru", "Ru", "Ru", "Ru", "Ru", "Ru", "Ru", "Ru", "Au", "Ru", "Ru", "Ru"], "cell": [[4.682946, 5.046903, 0.0], [-4.682946, 5.046903, 0.0], [0.0, -1.429956, 23.09771]], "positions": [[1.942578, 5.601863, 18.020967], [-1.930948, 3.078681, 18.020229], [-0.403146, -0.151868, 19.090913], [0.413876, 2.370926, 19.089982], [1.950698, 4.173911, 20.270096], [-1.94139, 1.650933, 20.269775], [-0.385982, 3.455, 21.386248], [0.393832, 0.930916, 21.386112], [-2.72939, 2.716894, 22.544769], [2.736866, 5.240653, 22.54454], [-0.388917, 8.485213, 0.566014], [0.394725, 5.963045, 0.567829], [1.953909, 2.702106, 1.724953], [-1.948852, 5.22502, 1.724868], [-0.392054, 7.027886, 2.845793], [-4.284318, 4.501616, 2.835437], [-2.748021, 6.307977, 4.023206], [2.744454, 3.7776, 4.020187], [-0.404308, 5.600012, 5.100004], [0.412848, 8.120234, 5.100817], [-0.401947, 6.328989, 16.770756], [0.415881, 3.80429, 16.771198], [1.947803, 5.588418, 15.525346], [2.75046, 3.066563, 15.524369], [-0.40213, 4.880915, 14.455982], [0.416124, 2.356291, 14.453061], [1.956947, 4.154186, 13.267276], [-1.940795, 1.62781, 13.271436], [-0.37938, 3.436454, 12.153865], [0.399317, 5.962813, 12.161511], [1.953309, 2.691558, 10.991337], [2.743373, 5.217332, 10.986494], [-0.390165, 2.011672, 9.924141], [0.401998, 4.507441, 9.881075], [1.907117, 6.317418, 8.710053], [2.73606, 3.742721, 8.711065], [-0.39325, 5.595429, 7.614854], [0.408535, 3.109736, 7.59658], [1.912104, 4.869166, 6.319518], [-1.922095, 7.39364, 6.365879], [-2.740527, 5.60189, 18.020604], [2.752285, 3.078694, 18.019899], [-0.403089, 4.894814, 19.091514], [0.413573, 7.417501, 19.089698], [-2.732783, 4.173873, 20.269958], [-1.941439, 6.69729, 20.270063], [4.296456, 3.454219, 21.386065], [0.394236, 5.978193, 21.386785], [1.952463, 2.716873, 22.544277], [-1.946879, 5.240288, 22.543715], [-0.389591, 3.440937, 0.563992], [0.39381, 0.915747, 0.565568], [1.955441, 7.750718, 1.725351], [2.731793, 5.222496, 1.722445], [-0.389046, 1.976683, 2.844309], [0.395247, 4.50333, 2.841466], [1.93633, 6.301358, 4.022712], [-1.930799, 3.783167, 4.018012], [-0.398414, 0.546276, 5.030692], [0.400472, 3.083044, 5.099139], [-0.402203, 1.281637, 16.772443], [-4.267076, 3.805033, 16.771399], [-2.735207, 5.590594, 15.523954], [-1.930888, 3.066543, 15.524104], [-0.401022, -0.16834, 14.452687], [0.417829, 7.401402, 14.454013], [-2.723605, 4.153837, 13.271155], [-1.938951, 6.67889, 13.265896], [-0.383315, 8.488144, 12.165813], [0.40138, 0.911698, 12.170697], [-2.719256, 2.692577, 10.993228], [-1.939245, 5.213172, 10.995066], [-0.388927, 7.020104, 9.868309], [-4.276041, 4.475438, 9.910676], [-2.699673, 6.318636, 8.716058], [-1.925384, 3.785133, 8.689785], [-0.377127, 0.565732, 7.607396], [0.423237, 8.087918, 7.619133], [-2.718341, 4.873636, 6.324366], [-1.954554, 2.363512, 6.322575]]}, "relaxed_by_dft_angstrom": {"symbols": ["Ru", "Ru", "Ru", "Ru", "Ru", "Ru", "Ru", "Ru", "Ru", "Ru", "Ru", "Ru", "Ru", "Ru", "Ru", "Ru", "Ru", "Ru", "Ru", "Ru", "Ru", "Ru", "Ru", "Ru", "Ru", "Ru", "Ru", "Ru", "Ru", "Ru", "Ru", "Ru", "Ru", "Ru", "Ru", "Ru", "Ru", "Ru", "Ru", "Ru", "Ru", "Ru", "Ru", "Ru", "Ru", "Ru", "Ru", "Ru", "Ru", "Ru", "Ru", "Ru", "Ru", "Ru", "Ru", "Ru", "Ru", "Ru", "Ru", "Ru", "Ru", "Ru", "Ru", "Ru", "Ru", "Ru", "Ru", "Ru", "Ru", "Ru", "Ru", "Ru", "Ru", "Ru", "Ru", "Ru", "Au", "Ru", "Ru", "Ru"], "cell": [[4.682946, 5.046903, 0.0], [-4.682946, 5.046903, 0.0], [0.0, -1.429956, 23.09771]], "positions": [[1.943754, 5.601707, 18.019196], [-1.931234, 3.079002, 18.020893], [-0.403987, -0.153028, 19.089438], [0.414038, 2.371053, 19.090888], [1.951563, 4.172697, 20.268889], [-1.943336, 1.650312, 20.268707], [-0.38634, 3.454611, 21.385159], [0.393987, 0.930836, 21.3851], [-2.731014, 2.717058, 22.543841], [2.735925, 5.240541, 22.543682], [-0.388442, 8.484922, 0.563287], [0.393506, 5.962525, 0.566757], [1.952281, 2.702425, 1.723609], [-1.949202, 5.225374, 1.722587], [-0.39715, 7.030519, 2.844466], [-4.286027, 4.49857, 2.833016], [-2.748886, 6.313507, 4.026152], [2.743341, 3.778144, 4.015369], [-0.405691, 5.600372, 5.101861], [0.411274, 8.123042, 5.099114], [-0.401808, 6.326679, 16.771025], [0.41565, 3.804569, 16.772785], [1.94851, 5.589039, 15.525279], [2.752102, 3.066841, 15.524279], [-0.399704, 4.877594, 14.460673], [0.417198, 2.356104, 14.453653], [1.957681, 4.15317, 13.271625], [-1.939757, 1.625268, 13.273555], [-0.379273, 3.435079, 12.146262], [0.401747, 5.962064, 12.159597], [1.952441, 2.690419, 10.996976], [2.74449, 5.219245, 10.992885], [-0.385707, 2.005575, 9.916469], [0.404442, 4.504495, 9.879747], [1.913948, 6.313361, 8.713278], [2.736455, 3.733815, 8.717632], [-0.39163, 5.593444, 7.608852], [0.415199, 3.109999, 7.590422], [1.920593, 4.879103, 6.321163], [-1.923199, 7.402216, 6.3693], [-2.740875, 5.600196, 18.019254], [2.750895, 3.076962, 18.018744], [-0.403561, 4.894067, 19.09245], [0.413894, 7.416253, 19.089605], [-2.73257, 4.174297, 20.269961], [-1.942887, 6.69571, 20.269329], [4.296467, 3.453241, 21.384676], [0.394051, 5.977416, 21.38695], [1.950767, 2.717626, 22.544077], [-1.946905, 5.240346, 22.543376], [-0.392074, 3.439411, 0.559132], [0.392991, 0.917217, 0.565828], [1.956626, 7.752348, 1.725374], [2.730208, 5.219405, 1.721901], [-0.388947, 1.975948, 2.845541], [0.393016, 4.504793, 2.842007], [1.930929, 6.307052, 4.019692], [-1.930166, 3.788353, 4.019158], [-0.405152, 0.550098, 5.020332], [0.398888, 3.087478, 5.099602], [-0.400274, 1.281316, 16.773779], [-4.268062, 3.802932, 16.772194], [-2.735579, 5.590417, 15.523744], [-1.930317, 3.067891, 15.525225], [-0.400935, -0.164434, 14.44954], [0.41823, 7.402694, 14.455234], [-2.724815, 4.154499, 13.272706], [-1.936582, 6.681684, 13.26905], [-0.382594, 8.486746, 12.170152], [0.405184, 0.909956, 12.170216], [-2.715467, 2.688333, 11.000882], [-1.940473, 5.210481, 10.99775], [-0.389809, 7.019268, 9.866588], [-4.272965, 4.472526, 9.908486], [-2.695617, 6.324252, 8.725237], [-1.930094, 3.791976, 8.692571], [-0.380745, 0.560445, 7.605623], [0.428416, 8.083587, 7.623463], [-2.725465, 4.872633, 6.325187], [-1.958473, 2.366462, 6.321469]]}}, {"cell": "(11-22) twin boundary with one Au", "site": "in place of one Ru, 0.0 Å from site 2, with like sites only 2.65 Å apart, 12 neighbours at 2.68–2.77 Å and the next at 3.72", "energy_from_the_grain_eV": -0.137, "k_mesh": [5, 5, 2], "energy_eV": -478523.13065123104, "stress_GPa": [[0.9324, -0.0265, 0.0805], [-0.0265, 0.0041, -0.0979], [0.0805, -0.0979, -1.232]], "total_site_moment_bohr_magnetons": 0.0, "start_made_by": "relaxation in the learned potential PET-OMat", "start_angstrom": {"symbols": ["Ru", "Ru", "Ru", "Ru", "Ru", "Ru", "Ru", "Ru", "Ru", "Ru", "Ru", "Ru", "Ru", "Ru", "Ru", "Ru", "Ru", "Ru", "Ru", "Ru", "Ru", "Ru", "Ru", "Ru", "Ru", "Ru", "Ru", "Ru", "Ru", "Ru", "Ru", "Ru", "Ru", "Ru", "Ru", "Ru", "Ru", "Ru", "Ru", "Ru", "Ru", "Ru", "Ru", "Ru", "Ru", "Ru", "Ru", "Ru", "Ru", "Ru", "Ru", "Ru", "Ru", "Ru", "Ru", "Ru", "Ru", "Au", "Ru", "Ru", "Ru", "Ru", "Ru", "Ru", "Ru", "Ru", "Ru", "Ru", "Ru", "Ru", "Ru", "Ru", "Ru", "Ru", "Ru", "Ru", "Ru", "Ru", "Ru", "Ru"], "cell": [[4.682946, 5.046903, 0.0], [-4.682946, 5.046903, 0.0], [0.0, -1.429956, 23.09771]], "positions": [[1.942207, 5.597332, 18.01405], [-1.932039, 3.074459, 18.013106], [-0.402818, -0.157006, 19.084618], [0.413563, 2.365194, 19.082543], [1.950924, 4.166375, 20.263937], [-1.940633, 1.643113, 20.263606], [-0.383475, 3.443626, 21.37906], [0.395035, 0.922009, 21.382242], [-2.727463, 2.701633, 22.532666], [2.740877, 5.229552, 22.535339], [-0.386092, 8.474995, 0.559855], [0.393729, 5.950686, 0.559003], [1.960279, 2.694105, 1.724166], [-1.938397, 5.235771, 1.689649], [-0.383723, 7.026774, 2.842619], [-4.309614, 4.502852, 2.830101], [-2.741889, 6.343465, 4.04441], [2.756463, 3.776196, 4.032792], [-0.34668, 5.654509, 5.1281], [0.369364, 8.130684, 5.136976], [-0.404164, 6.328612, 16.763856], [0.413648, 3.80463, 16.763789], [1.943325, 5.594706, 15.517179], [2.748304, 3.071777, 15.518243], [-0.40505, 4.884559, 14.44532], [0.412898, 2.360312, 14.446114], [1.952116, 4.162114, 13.261879], [-1.943633, 1.638368, 13.262621], [-0.388504, 3.45075, 12.154003], [0.395335, 5.973206, 12.154352], [1.952135, 2.704242, 10.98798], [2.736718, 5.224929, 10.984789], [-0.388188, 1.987345, 9.876455], [0.397206, 4.513433, 9.875835], [1.93985, 6.317282, 8.694899], [2.75241, 3.79215, 8.698126], [-0.411125, 5.601914, 7.615416], [0.400732, 3.080433, 7.6176], [1.946048, 4.873354, 6.372702], [-1.923013, 7.397678, 6.343716], [-2.740905, 5.5972, 18.014399], [2.750931, 3.074209, 18.013985], [-0.404107, 4.890272, 19.085068], [0.413369, 7.413019, 19.084135], [-2.730329, 4.167765, 20.26562], [-1.939883, 6.692247, 20.262232], [4.298112, 3.448011, 21.383564], [0.392668, 5.969577, 21.37848], [1.957394, 2.705341, 22.54159], [-1.945378, 5.224264, 22.550271], [-0.382626, 3.430968, 0.566748], [0.403944, 0.905411, 0.558759], [1.951259, 7.71045, 1.688733], [2.743364, 5.211926, 1.738756], [-0.362343, 1.943498, 2.820634], [0.430274, 4.508765, 2.834276], [1.92541, 6.257067, 4.026959], [-1.923573, 3.77763, 4.053361], [-0.404103, 0.557152, 5.100415], [0.458628, 3.055273, 5.136854], [-0.40474, 1.281672, 16.764108], [-4.269158, 3.804764, 16.763953], [-2.739374, 5.594972, 15.517789], [-1.934841, 3.071478, 15.517618], [-0.40486, -0.162516, 14.445204], [0.413104, 7.406838, 14.446109], [-2.731587, 4.161825, 13.26292], [-1.943796, 6.684609, 13.262521], [-0.387825, 8.496318, 12.155601], [0.395945, 0.927304, 12.155318], [-2.729095, 2.702384, 10.985661], [-1.946932, 5.226856, 10.987618], [-0.391891, 7.036243, 9.874654], [-4.28743, 4.509779, 9.877398], [-2.746465, 6.310175, 8.688598], [-1.9265, 3.789535, 8.700166], [-0.395153, 0.55083, 7.61866], [0.407081, 8.120823, 7.629321], [-2.770844, 4.899846, 6.427972], [-1.937528, 2.332255, 6.423816]]}, "relaxed_by_dft_angstrom": {"symbols": ["Ru", "Ru", "Ru", "Ru", "Ru", "Ru", "Ru", "Ru", "Ru", "Ru", "Ru", "Ru", "Ru", "Ru", "Ru", "Ru", "Ru", "Ru", "Ru", "Ru", "Ru", "Ru", "Ru", "Ru", "Ru", "Ru", "Ru", "Ru", "Ru", "Ru", "Ru", "Ru", "Ru", "Ru", "Ru", "Ru", "Ru", "Ru", "Ru", "Ru", "Ru", "Ru", "Ru", "Ru", "Ru", "Ru", "Ru", "Ru", "Ru", "Ru", "Ru", "Ru", "Ru", "Ru", "Ru", "Ru", "Ru", "Au", "Ru", "Ru", "Ru", "Ru", "Ru", "Ru", "Ru", "Ru", "Ru", "Ru", "Ru", "Ru", "Ru", "Ru", "Ru", "Ru", "Ru", "Ru", "Ru", "Ru", "Ru", "Ru"], "cell": [[4.682946, 5.046903, 0.0], [-4.682946, 5.046903, 0.0], [0.0, -1.429956, 23.09771]], "positions": [[1.944531, 5.59656, 18.012683], [-1.931902, 3.073756, 18.01251], [-0.401652, -0.160393, 19.083796], [0.413709, 2.364627, 19.083277], [1.951808, 4.165237, 20.261241], [-1.939492, 1.645391, 20.265944], [-0.380671, 3.438073, 21.376943], [0.39736, 0.918755, 21.379843], [-2.727861, 2.698285, 22.530487], [2.743183, 5.227231, 22.529205], [-0.385334, 8.471097, 0.560929], [0.396174, 5.945919, 0.557439], [1.961002, 2.690986, 1.721391], [-1.945101, 5.23057, 1.688613], [-0.380045, 7.026924, 2.846503], [-4.297973, 4.501034, 2.826307], [-2.741674, 6.341608, 4.04903], [2.75176, 3.778178, 4.030622], [-0.350539, 5.651969, 5.129042], [0.384835, 8.126974, 5.139089], [-0.403034, 6.328464, 16.762814], [0.412462, 3.804773, 16.763466], [1.941918, 5.595936, 15.517209], [2.747758, 3.073296, 15.518455], [-0.405649, 4.886708, 14.44666], [0.41363, 2.362983, 14.44617], [1.951557, 4.162131, 13.262529], [-1.945915, 1.638716, 13.264533], [-0.390317, 3.450639, 12.155804], [0.393854, 5.973554, 12.155008], [1.951724, 2.707501, 10.99151], [2.734773, 5.227449, 10.983772], [-0.389294, 1.9885, 9.880996], [0.395956, 4.516605, 9.877954], [1.937758, 6.317775, 8.690826], [2.752864, 3.792262, 8.703074], [-0.410267, 5.607985, 7.621083], [0.398358, 3.084435, 7.621751], [1.941244, 4.877106, 6.375329], [-1.924098, 7.401145, 6.347195], [-2.741207, 5.59774, 18.012572], [2.751176, 3.073798, 18.012712], [-0.403211, 4.889643, 19.085147], [0.414348, 7.40969, 19.086503], [-2.728081, 4.163535, 20.26287], [-1.939041, 6.687022, 20.257596], [4.29772, 3.450486, 21.381765], [0.395147, 5.968421, 21.378365], [1.958359, 2.703981, 22.539477], [-1.942899, 5.226301, 22.552647], [-0.384732, 3.43171, 0.565362], [0.407199, 0.900005, 0.556339], [1.952618, 7.706751, 1.687748], [2.743552, 5.207521, 1.737206], [-0.359437, 1.93837, 2.819767], [0.426138, 4.501786, 2.839618], [1.928782, 6.260435, 4.025137], [-1.926842, 3.774094, 4.043887], [-0.403403, 0.555352, 5.104332], [0.46004, 3.052114, 5.1402], [-0.403236, 1.281754, 16.764814], [-4.270474, 3.805436, 16.763387], [-2.739348, 5.596565, 15.518353], [-1.935494, 3.072663, 15.517077], [-0.405838, -0.160641, 14.446727], [0.413101, 7.409639, 14.445827], [-2.732458, 4.164377, 13.262612], [-1.945774, 6.687271, 13.262098], [-0.388654, 8.496852, 12.156275], [0.394966, 0.929342, 12.15534], [-2.729626, 2.70438, 10.984966], [-1.948393, 5.225955, 10.990274], [-0.394769, 7.03912, 9.880979], [-4.290956, 4.515069, 9.878384], [-2.748592, 6.311385, 8.688521], [-1.927843, 3.792805, 8.695128], [-0.396547, 0.557652, 7.622426], [0.40128, 8.125519, 7.63224], [-2.763037, 4.899944, 6.425081], [-1.94505, 2.339569, 6.412767]]}}, {"cell": "clean Σ7(0001) twist boundary", "k_mesh": [5, 5, 1], "energy_eV": -494812.4085025816, "stress_GPa": [[0.6578, 0.0154, 0.0758], [0.0154, 0.58, 0.4806], [0.0758, 0.4806, -0.583]], "total_site_moment_bohr_magnetons": 0.0, "start_made_by": "relaxation in the learned potential PET-OMat", "start_angstrom": {"symbols": ["Ru", "Ru", "Ru", "Ru", "Ru", "Ru", "Ru", "Ru", "Ru", "Ru", "Ru", "Ru", "Ru", "Ru", "Ru", "Ru", "Ru", "Ru", "Ru", "Ru", "Ru", "Ru", "Ru", "Ru", "Ru", "Ru", "Ru", "Ru", "Ru", "Ru", "Ru", "Ru", "Ru", "Ru", "Ru", "Ru", "Ru", "Ru", "Ru", "Ru", "Ru", "Ru", "Ru", "Ru", "Ru", "Ru", "Ru", "Ru", "Ru", "Ru", "Ru", "Ru", "Ru", "Ru", "Ru", "Ru", "Ru", "Ru", "Ru", "Ru", "Ru", "Ru", "Ru", "Ru", "Ru", "Ru", "Ru", "Ru", "Ru", "Ru", "Ru", "Ru", "Ru", "Ru", "Ru", "Ru", "Ru", "Ru", "Ru", "Ru", "Ru", "Ru", "Ru", "Ru"], "cell": [[6.75925, 2.341473, 0.0], [1.35185, 7.024419, 0.0], [0.225308, 2.809767, 25.827049]], "positions": [[0.902868, 3.211576, 22.634739], [6.273424, 4.771866, 20.570507], [2.272997, 5.568204, 22.641307], [0.995891, 4.755861, 20.528429], [3.634771, 7.895809, 22.659712], [2.262351, 7.191777, 20.583], [4.953037, 10.230827, 22.644286], [3.587868, 9.466134, 20.482817], [4.951775, 5.563034, 22.679891], [3.578474, 4.743721, 20.551294], [6.321469, 7.865378, 22.657082], [4.992962, 7.099325, 20.512741], [7.659033, 10.244788, 22.645814], [6.302421, 9.418321, 20.603267], [0.686711, 0.401295, 1.081702], [7.665914, 11.79725, 24.779835], [2.037118, 2.747386, 1.080806], [0.915997, 4.772589, 24.774962], [3.38613, 5.085299, 1.077103], [2.259016, 7.119687, 24.779676], [4.741876, 7.427949, 1.081066], [3.609691, 9.457248, 24.762253], [4.742724, 2.742212, 1.099537], [3.611227, 4.769961, 24.778631], [6.094287, 5.078427, 1.082655], [4.96678, 7.113478, 24.78574], [7.437415, 7.425723, 1.085965], [6.316775, 9.451075, 24.780367], [2.073836, 7.429092, 5.292091], [7.447708, 8.988986, 3.225661], [2.058842, 2.777042, 5.256673], [0.695641, 1.953935, 3.215358], [3.355308, 5.101786, 5.345286], [2.030174, 4.332796, 3.208727], [4.771797, 7.448068, 5.310386], [3.399852, 6.637977, 3.18046], [4.764372, 2.740607, 5.386003], [3.401707, 1.964692, 3.215275], [6.095573, 5.000514, 5.281654], [4.718445, 4.304192, 3.206577], [7.356886, 7.44464, 5.325313], [6.078654, 6.628881, 3.219114], [1.527866, 5.028132, 16.110754], [6.664718, 7.181141, 18.223745], [4.035603, 4.066397, 16.116173], [2.498455, 3.848061, 18.25843], [7.931295, 10.066205, 16.132493], [6.378504, 9.893301, 18.171444], [3.668701, 6.715937, 16.137154], [2.118374, 6.446765, 18.192878], [6.184978, 5.710265, 16.138042], [4.672639, 5.524188, 18.300774], [3.288831, 9.412189, 16.096887], [0.430285, 2.116533, 18.216664], [5.777623, 8.407314, 16.131516], [4.251338, 8.155354, 18.227038], [1.547048, 5.052375, 11.862162], [6.749485, 7.171768, 13.999498], [4.0543, 4.053639, 11.860983], [2.508498, 3.827598, 13.985798], [7.913766, 10.072383, 11.869683], [6.371462, 9.851587, 13.999765], [3.662779, 6.722991, 11.852136], [2.12053, 6.497933, 13.99763], [6.176185, 5.726581, 11.863688], [4.634583, 5.501326, 14.008517], [1.924368, 2.37216, 11.861516], [0.383234, 2.151433, 13.992624], [5.788143, 8.395804, 11.874574], [4.242523, 8.169536, 14.001038], [1.635983, 5.043784, 7.643166], [6.769664, 7.19568, 9.746989], [4.04586, 4.058929, 7.639888], [2.518893, 3.815795, 9.731402], [7.87046, 10.105978, 7.635613], [5.010824, 2.811502, 9.765272], [3.630803, 6.701983, 7.554616], [2.112703, 6.516207, 9.725546], [6.170389, 5.782035, 7.66414], [4.627182, 5.50647, 9.725727], [1.912656, 2.330351, 7.690208], [0.361871, 2.15711, 9.729363], [5.796156, 8.373907, 7.608014], [4.259148, 8.157594, 9.742872]]}, "relaxed_by_dft_angstrom": {"symbols": ["Ru", "Ru", "Ru", "Ru", "Ru", "Ru", "Ru", "Ru", "Ru", "Ru", "Ru", "Ru", "Ru", "Ru", "Ru", "Ru", "Ru", "Ru", "Ru", "Ru", "Ru", "Ru", "Ru", "Ru", "Ru", "Ru", "Ru", "Ru", "Ru", "Ru", "Ru", "Ru", "Ru", "Ru", "Ru", "Ru", "Ru", "Ru", "Ru", "Ru", "Ru", "Ru", "Ru", "Ru", "Ru", "Ru", "Ru", "Ru", "Ru", "Ru", "Ru", "Ru", "Ru", "Ru", "Ru", "Ru", "Ru", "Ru", "Ru", "Ru", "Ru", "Ru", "Ru", "Ru", "Ru", "Ru", "Ru", "Ru", "Ru", "Ru", "Ru", "Ru", "Ru", "Ru", "Ru", "Ru", "Ru", "Ru", "Ru", "Ru", "Ru", "Ru", "Ru", "Ru"], "cell": [[6.75925, 2.341473, 0.0], [1.35185, 7.024419, 0.0], [0.225308, 2.809767, 25.827049]], "positions": [[0.908792, 3.205476, 22.630252], [6.289533, 4.764894, 20.567296], [2.272858, 5.557547, 22.635755], [0.986373, 4.737231, 20.539075], [3.629604, 7.889319, 22.662644], [2.272736, 7.161603, 20.574546], [4.957556, 10.221301, 22.638516], [3.597254, 9.46409, 20.501941], [4.958827, 5.553173, 22.67764], [3.583399, 4.739599, 20.54551], [6.322589, 7.866634, 22.65319], [4.987436, 7.086538, 20.51908], [7.662405, 10.235023, 22.640287], [6.300674, 9.409823, 20.586335], [0.688528, 0.401273, 1.095444], [7.66629, 11.79822, 24.766783], [2.039298, 2.750667, 1.087625], [0.918363, 4.769259, 24.771678], [3.388663, 5.08893, 1.098839], [2.262864, 7.117142, 24.771539], [4.740085, 7.43395, 1.097937], [3.609862, 9.453592, 24.751876], [4.745325, 2.746498, 1.110454], [3.615456, 4.765013, 24.762643], [6.093595, 5.081548, 1.091955], [4.967098, 7.110065, 24.763826], [7.437149, 7.429977, 1.088748], [6.317033, 9.448626, 24.774463], [2.062757, 7.436791, 5.297872], [7.445714, 8.995305, 3.231039], [2.064392, 2.788939, 5.275507], [0.695929, 1.963811, 3.220875], [3.366294, 5.114991, 5.339251], [2.032436, 4.332841, 3.21257], [4.76922, 7.453279, 5.315918], [3.395908, 6.647746, 3.182224], [4.759841, 2.743291, 5.36512], [3.399234, 1.97564, 3.221279], [6.088373, 5.031912, 5.288662], [4.727035, 4.310366, 3.203161], [7.369325, 7.462649, 5.316503], [6.082201, 6.64078, 3.224191], [1.530126, 5.043136, 16.115482], [6.673588, 7.184978, 18.225622], [4.039669, 4.070057, 16.118487], [2.489797, 3.851593, 18.252466], [7.925754, 10.073951, 16.134712], [6.375124, 9.906801, 18.189666], [3.66809, 6.725406, 16.140739], [2.125283, 6.468551, 18.201953], [6.18271, 5.722132, 16.143165], [4.661313, 5.544233, 18.273199], [3.285354, 9.416169, 16.100107], [0.416734, 2.141605, 18.21412], [5.780229, 8.416187, 16.133762], [4.257736, 8.169572, 18.232619], [1.549224, 5.049625, 11.85374], [6.744457, 7.173854, 14.006943], [4.054473, 4.050647, 11.844917], [2.507241, 3.82872, 14.003605], [7.910844, 10.067573, 11.860994], [6.368734, 9.854477, 14.011397], [3.661501, 6.720672, 11.840802], [2.120823, 6.497823, 14.005657], [6.172593, 5.725614, 11.855891], [4.633011, 5.502563, 14.019895], [1.923936, 2.368489, 11.849815], [0.383732, 2.155296, 13.99988], [5.786143, 8.393932, 11.855855], [4.23963, 8.171379, 14.016644], [1.622238, 5.03875, 7.640122], [6.764555, 7.179211, 9.741753], [4.036976, 4.044691, 7.632622], [2.513121, 3.805672, 9.728886], [7.878681, 10.081303, 7.640669], [5.010843, 2.807336, 9.762901], [3.637635, 6.68282, 7.584277], [2.112224, 6.502581, 9.719521], [6.159208, 5.759993, 7.656279], [4.624528, 5.495915, 9.721134], [1.912095, 2.314523, 7.671173], [0.364678, 2.149043, 9.725783], [5.803502, 8.370088, 7.613211], [4.252063, 8.153317, 9.739669]]}}, {"cell": "Σ7(0001) twist boundary with one Au", "site": "in place of one Ru, 0.2 Å from site 14, 12 neighbours at 2.74–2.81 Å and the next at 3.79", "energy_from_the_grain_eV": -0.822, "k_mesh": [5, 5, 1], "energy_eV": -502084.6052097354, "stress_GPa": [[-0.3074, 0.0465, 0.0756], [0.0465, -0.4158, 0.2998], [0.0756, 0.2998, -1.7917]], "total_site_moment_bohr_magnetons": 0.0, "start_made_by": "relaxation in the learned potential PET-OMat", "start_angstrom": {"symbols": ["Ru", "Ru", "Ru", "Ru", "Ru", "Ru", "Ru", "Ru", "Ru", "Ru", "Ru", "Ru", "Ru", "Ru", "Ru", "Ru", "Ru", "Ru", "Ru", "Ru", "Ru", "Ru", "Ru", "Ru", "Ru", "Ru", "Ru", "Ru", "Ru", "Ru", "Ru", "Ru", "Au", "Ru", "Ru", "Ru", "Ru", "Ru", "Ru", "Ru", "Ru", "Ru", "Ru", "Ru", "Ru", "Ru", "Ru", "Ru", "Ru", "Ru", "Ru", "Ru", "Ru", "Ru", "Ru", "Ru", "Ru", "Ru", "Ru", "Ru", "Ru", "Ru", "Ru", "Ru", "Ru", "Ru", "Ru", "Ru", "Ru", "Ru", "Ru", "Ru", "Ru", "Ru", "Ru", "Ru", "Ru", "Ru", "Ru", "Ru", "Ru", "Ru", "Ru", "Ru"], "cell": [[6.75925, 2.341473, 0.0], [1.35185, 7.024419, 0.0], [0.225308, 2.809767, 25.827049]], "positions": [[0.777152, 3.297955, 22.632209], [6.194076, 4.856965, 20.552933], [2.137795, 5.658321, 22.647702], [0.820438, 4.847942, 20.58812], [3.478348, 7.98089, 22.639638], [2.10409, 7.275031, 20.549611], [4.807802, 10.335951, 22.646538], [3.460929, 9.517502, 20.48616], [4.81809, 5.6329, 22.673951], [3.450214, 4.870447, 20.519164], [6.180275, 7.971322, 22.635914], [4.85606, 7.162072, 20.55291], [7.512089, 10.333553, 22.637052], [6.123115, 9.517242, 20.585961], [0.545963, 0.495719, 1.081205], [7.52649, 11.894173, 24.761008], [1.894217, 2.847047, 1.07503], [0.772565, 4.867755, 24.767199], [3.246592, 5.186323, 1.080213], [2.116808, 7.216203, 24.759168], [4.596419, 7.539574, 1.097618], [3.469904, 9.546999, 24.744644], [4.608033, 2.834801, 1.095331], [3.473215, 4.864644, 24.766719], [5.944709, 5.18266, 1.075899], [4.823599, 7.205128, 24.750142], [7.286828, 7.524764, 1.081032], [6.167422, 9.547033, 24.770208], [1.914436, 7.586926, 5.265022], [7.310102, 9.072357, 3.228734], [1.833559, 2.850741, 5.27443], [0.54025, 2.068745, 3.183105], [3.253272, 5.19336, 5.402941], [1.885178, 4.413557, 3.152486], [4.633211, 7.632236, 5.365697], [3.254399, 6.752321, 3.150393], [4.662245, 2.753533, 5.34167], [3.251571, 2.089669, 3.227911], [5.973068, 5.153511, 5.265185], [4.597472, 4.394068, 3.146031], [7.199464, 7.522991, 5.352399], [5.929275, 6.752012, 3.228406], [1.677103, 4.954526, 16.145086], [6.825765, 7.070831, 18.204035], [4.202291, 3.970682, 16.139964], [2.657301, 3.762727, 18.224645], [8.085843, 9.979061, 16.135381], [6.545551, 9.796326, 18.197751], [3.815182, 6.642001, 16.150718], [2.307467, 6.341564, 18.247395], [6.323819, 5.616337, 16.136261], [4.764102, 5.444782, 18.281657], [3.414971, 9.318423, 16.106443], [0.538071, 2.052566, 18.258062], [5.929706, 8.321921, 16.141293], [4.397465, 8.126384, 18.220091], [1.695416, 4.95366, 11.870568], [6.894055, 7.077954, 14.01948], [4.201035, 3.95721, 11.862591], [2.656286, 3.734556, 14.025681], [8.057278, 9.972102, 11.873177], [6.518861, 9.757173, 14.023588], [3.80974, 6.624921, 11.866792], [2.269346, 6.399984, 14.021538], [6.323276, 5.627408, 11.87228], [4.777589, 5.407608, 14.034388], [2.075106, 2.274535, 11.866097], [0.530376, 2.05995, 14.010423], [5.936104, 8.301259, 11.871525], [4.389109, 8.080786, 14.02702], [1.701962, 4.946802, 7.678535], [6.90544, 7.08184, 9.764657], [4.186798, 3.96481, 7.675003], [2.652381, 3.709273, 9.748875], [8.035964, 9.965173, 7.690182], [5.145423, 2.719262, 9.767985], [3.803025, 6.596854, 7.709756], [2.256349, 6.398945, 9.745142], [6.344113, 5.630121, 7.677648], [4.787199, 5.403389, 9.74683], [2.08032, 2.228819, 7.666427], [0.533616, 2.051457, 9.741092], [5.94821, 8.299987, 7.612251], [4.401505, 8.060484, 9.765968]]}, "relaxed_by_dft_angstrom": {"symbols": ["Ru", "Ru", "Ru", "Ru", "Ru", "Ru", "Ru", "Ru", "Ru", "Ru", "Ru", "Ru", "Ru", "Ru", "Ru", "Ru", "Ru", "Ru", "Ru", "Ru", "Ru", "Ru", "Ru", "Ru", "Ru", "Ru", "Ru", "Ru", "Ru", "Ru", "Ru", "Ru", "Au", "Ru", "Ru", "Ru", "Ru", "Ru", "Ru", "Ru", "Ru", "Ru", "Ru", "Ru", "Ru", "Ru", "Ru", "Ru", "Ru", "Ru", "Ru", "Ru", "Ru", "Ru", "Ru", "Ru", "Ru", "Ru", "Ru", "Ru", "Ru", "Ru", "Ru", "Ru", "Ru", "Ru", "Ru", "Ru", "Ru", "Ru", "Ru", "Ru", "Ru", "Ru", "Ru", "Ru", "Ru", "Ru", "Ru", "Ru", "Ru", "Ru", "Ru", "Ru"], "cell": [[6.75925, 2.341473, 0.0], [1.35185, 7.024419, 0.0], [0.225308, 2.809767, 25.827049]], "positions": [[0.77174, 3.29092, 22.627233], [6.175862, 4.845868, 20.55002], [2.133082, 5.653248, 22.644045], [0.825799, 4.839437, 20.570483], [3.479091, 7.97594, 22.644646], [2.105169, 7.274774, 20.555755], [4.809364, 10.325888, 22.647984], [3.444509, 9.517416, 20.489128], [4.817399, 5.632787, 22.676685], [3.452115, 4.859813, 20.535368], [6.176445, 7.961717, 22.632928], [4.846696, 7.165668, 20.541871], [7.509708, 10.325307, 22.63496], [6.122373, 9.512985, 20.586572], [0.546539, 0.491804, 1.079948], [7.525087, 11.885045, 24.763806], [1.892291, 2.837017, 1.076284], [0.773753, 4.861137, 24.766994], [3.245724, 5.178786, 1.07837], [2.113609, 7.210141, 24.757063], [4.595991, 7.532816, 1.092677], [3.469462, 9.539927, 24.744752], [4.610704, 2.826092, 1.097075], [3.472504, 4.856395, 24.766911], [5.946752, 5.172462, 1.072484], [4.822795, 7.198277, 24.756981], [7.287731, 7.512738, 1.085657], [6.169161, 9.542047, 24.772227], [1.908529, 7.573141, 5.265168], [7.311768, 9.061193, 3.228687], [1.840253, 2.827516, 5.264546], [0.54152, 2.055897, 3.185558], [3.243776, 5.179684, 5.403121], [1.882315, 4.408218, 3.151759], [4.641578, 7.619418, 5.353591], [3.257003, 6.743148, 3.152467], [4.658652, 2.75189, 5.358259], [3.25771, 2.077263, 3.227703], [5.983193, 5.141537, 5.266121], [4.593783, 4.384586, 3.151896], [7.19113, 7.515506, 5.35321], [5.925745, 6.738916, 3.231247], [1.678003, 4.955798, 16.143794], [6.831196, 7.083469, 18.210113], [4.202313, 3.975999, 16.145042], [2.655746, 3.771374, 18.238059], [8.085179, 9.983963, 16.137923], [6.551786, 9.808084, 18.20051], [3.818108, 6.64456, 16.151537], [2.305522, 6.352587, 18.229832], [6.325683, 5.62308, 16.137286], [4.770226, 5.438263, 18.285621], [3.421816, 9.323824, 16.106168], [0.554188, 2.051834, 18.251027], [5.93137, 8.327533, 16.138466], [4.394817, 8.118865, 18.223734], [1.693861, 4.960357, 11.873115], [6.896446, 7.081959, 14.022707], [4.200087, 3.965457, 11.867345], [2.659129, 3.741534, 14.025099], [8.057354, 9.979997, 11.872806], [6.523351, 9.764191, 14.02216], [3.810312, 6.633348, 11.866383], [2.270722, 6.407133, 14.02027], [6.323144, 5.635984, 11.867456], [4.777402, 5.414782, 14.032547], [2.078428, 2.28351, 11.863377], [0.529787, 2.066184, 14.018416], [5.936941, 8.307947, 11.87724], [4.388282, 8.08844, 14.026544], [1.710661, 4.957903, 7.681098], [6.906874, 7.0933, 9.762643], [4.190157, 3.971347, 7.68216], [2.655734, 3.723931, 9.743864], [8.033806, 9.993789, 7.679822], [5.150052, 2.72643, 9.763472], [3.799278, 6.615383, 7.678719], [2.256825, 6.413256, 9.741467], [6.350534, 5.641412, 7.678249], [4.783965, 5.41408, 9.743861], [2.073672, 2.249027, 7.676592], [0.529357, 2.062502, 9.755471], [5.9389, 8.303952, 7.614594], [4.401836, 8.070667, 9.763138]]}}, {"cell": "Σ7(0001) twist boundary with one Au", "site": "in place of one Ru, 0.2 Å from site 2, 10 neighbours at 2.51–2.80 Å and the next at 3.36", "energy_from_the_grain_eV": -0.821, "k_mesh": [5, 5, 1], "energy_eV": -502084.6048792901, "stress_GPa": [[-0.3446, 0.0124, 0.0962], [0.0124, -0.3713, 0.0908], [0.0962, 0.0908, -1.7424]], "total_site_moment_bohr_magnetons": 0.0, "start_made_by": "relaxation in the learned potential PET-OMat", "start_angstrom": {"symbols": ["Ru", "Ru", "Ru", "Ru", "Ru", "Ru", "Ru", "Ru", "Ru", "Ru", "Ru", "Ru", "Ru", "Ru", "Ru", "Ru", "Ru", "Ru", "Ru", "Ru", "Ru", "Ru", "Ru", "Ru", "Ru", "Ru", "Ru", "Ru", "Ru", "Ru", "Ru", "Ru", "Ru", "Ru", "Ru", "Ru", "Ru", "Ru", "Ru", "Ru", "Ru", "Ru", "Ru", "Ru", "Ru", "Ru", "Ru", "Ru", "Ru", "Ru", "Ru", "Ru", "Ru", "Ru", "Ru", "Ru", "Ru", "Ru", "Ru", "Ru", "Ru", "Ru", "Ru", "Ru", "Ru", "Ru", "Ru", "Ru", "Ru", "Ru", "Ru", "Ru", "Ru", "Ru", "Ru", "Ru", "Ru", "Ru", "Ru", "Ru", "Au", "Ru", "Ru", "Ru"], "cell": [[6.75925, 2.341473, 0.0], [1.35185, 7.024419, 0.0], [0.225308, 2.809767, 25.827049]], "positions": [[0.752618, 3.08492, 22.644156], [6.145099, 4.642546, 20.53326], [2.123865, 5.448598, 22.642792], [0.832133, 4.616628, 20.590339], [3.465455, 7.794004, 22.65337], [2.10468, 7.035496, 20.594607], [4.809701, 10.126256, 22.636282], [3.468202, 9.367942, 20.48497], [4.823932, 5.443989, 22.681609], [3.466628, 4.685808, 20.559757], [6.171829, 7.766229, 22.644841], [4.815966, 7.014331, 20.554259], [7.491315, 10.130221, 22.643343], [6.101647, 9.279479, 20.550398], [0.538346, 0.291364, 1.094092], [7.515381, 11.690564, 24.770561], [1.881714, 2.643739, 1.078265], [0.763796, 4.66233, 24.774157], [3.235265, 4.987494, 1.093051], [2.106112, 7.012972, 24.768156], [4.588244, 7.32897, 1.093803], [3.459831, 9.349648, 24.749329], [4.592934, 2.645912, 1.096235], [3.465105, 4.663067, 24.763226], [5.937414, 4.981039, 1.082121], [4.811443, 7.008613, 24.753674], [7.282868, 7.324817, 1.091464], [6.161276, 9.343475, 24.765942], [1.898411, 7.296354, 5.285074], [7.289159, 8.884361, 3.221831], [1.864032, 2.671245, 5.182097], [0.511013, 1.849444, 3.204688], [3.210151, 5.023206, 5.339541], [1.880422, 4.232715, 3.197489], [4.653072, 7.389285, 5.309218], [3.25556, 6.541439, 3.199684], [4.579356, 2.638172, 5.276492], [3.248645, 1.875714, 3.200604], [5.93226, 4.940866, 5.322724], [4.582706, 4.218967, 3.182598], [7.259298, 7.344322, 5.362294], [5.93803, 6.535258, 3.22155], [1.684252, 5.152943, 16.147861], [6.84217, 7.294222, 18.218463], [4.195879, 4.164755, 16.148121], [2.612454, 3.926429, 18.240871], [8.083892, 10.185928, 16.14511], [6.572585, 10.046593, 18.236018], [3.838392, 6.843307, 16.142457], [2.313769, 6.576707, 18.19521], [6.325389, 5.833885, 16.153931], [4.781607, 5.604045, 18.297032], [3.438407, 9.507671, 16.109357], [0.531674, 2.272482, 18.223412], [5.93815, 8.537601, 16.141681], [4.427007, 8.292224, 18.253836], [1.706603, 5.164342, 11.88043], [6.903867, 7.282064, 14.023292], [4.213814, 4.157361, 11.862532], [2.661489, 3.934916, 14.026774], [8.058195, 10.173711, 11.88017], [6.524471, 9.961984, 14.026301], [3.819565, 6.825717, 11.872918], [2.278226, 6.60576, 14.018641], [6.32462, 5.828196, 11.8821], [4.785201, 5.604797, 14.041768], [2.085058, 2.477092, 11.864805], [0.539082, 2.264929, 14.019123], [5.948921, 8.497861, 11.87369], [4.399573, 8.281933, 14.024828], [1.720135, 5.213723, 7.638427], [6.928137, 7.266336, 9.782673], [4.3006, 4.185677, 7.553163], [2.675846, 3.95518, 9.797302], [8.009312, 10.165372, 7.668531], [5.148568, 2.904389, 9.758329], [3.800173, 6.68789, 7.636363], [2.265618, 6.615674, 9.746748], [6.28208, 5.845587, 7.654636], [4.782821, 5.596503, 9.747109], [2.112437, 2.452076, 7.639064], [0.509589, 2.254432, 9.789823], [6.020538, 8.435307, 7.610821], [4.426423, 8.242084, 9.794665]]}, "relaxed_by_dft_angstrom": {"symbols": ["Ru", "Ru", "Ru", "Ru", "Ru", "Ru", "Ru", "Ru", "Ru", "Ru", "Ru", "Ru", "Ru", "Ru", "Ru", "Ru", "Ru", "Ru", "Ru", "Ru", "Ru", "Ru", "Ru", "Ru", "Ru", "Ru", "Ru", "Ru", "Ru", "Ru", "Ru", "Ru", "Ru", "Ru", "Ru", "Ru", "Ru", "Ru", "Ru", "Ru", "Ru", "Ru", "Ru", "Ru", "Ru", "Ru", "Ru", "Ru", "Ru", "Ru", "Ru", "Ru", "Ru", "Ru", "Ru", "Ru", "Ru", "Ru", "Ru", "Ru", "Ru", "Ru", "Ru", "Ru", "Ru", "Ru", "Ru", "Ru", "Ru", "Ru", "Ru", "Ru", "Ru", "Ru", "Ru", "Ru", "Ru", "Ru", "Ru", "Ru", "Au", "Ru", "Ru", "Ru"], "cell": [[6.75925, 2.341473, 0.0], [1.35185, 7.024419, 0.0], [0.225308, 2.809767, 25.827049]], "positions": [[0.756526, 3.108407, 22.643225], [6.1381, 4.667765, 20.544196], [2.124069, 5.469974, 22.639019], [0.832549, 4.646938, 20.572518], [3.469897, 7.80761, 22.646367], [2.100633, 7.079771, 20.582954], [4.808017, 10.143266, 22.636886], [3.466106, 9.377975, 20.482311], [4.817532, 5.461724, 22.681576], [3.466548, 4.690695, 20.560299], [6.174011, 7.782157, 22.644069], [4.830221, 7.030623, 20.540967], [7.4983, 10.146975, 22.644319], [6.107593, 9.312176, 20.565412], [0.54143, 0.302376, 1.086787], [7.519238, 11.702235, 24.764938], [1.884215, 2.652794, 1.070581], [0.76456, 4.674874, 24.773779], [3.238671, 4.995754, 1.090045], [2.107073, 7.028601, 24.767099], [4.592903, 7.336353, 1.090119], [3.463134, 9.362729, 24.748006], [4.595914, 2.654361, 1.09817], [3.46902, 4.675867, 24.767252], [5.939513, 4.990257, 1.083301], [4.812936, 7.021088, 24.754854], [7.287301, 7.333818, 1.091723], [6.164431, 9.35553, 24.764079], [1.906393, 7.313263, 5.289211], [7.298528, 8.8922, 3.222646], [1.873958, 2.673514, 5.158752], [0.519519, 1.854344, 3.203697], [3.209764, 5.023675, 5.351218], [1.884516, 4.242267, 3.195564], [4.653248, 7.387949, 5.306658], [3.257129, 6.547125, 3.196588], [4.601183, 2.638294, 5.312646], [3.258195, 1.878444, 3.199283], [5.940814, 4.946468, 5.309572], [4.579701, 4.222143, 3.18811], [7.259343, 7.35287, 5.34706], [5.939147, 6.54304, 3.220302], [1.683752, 5.131407, 16.149514], [6.833576, 7.273913, 18.221878], [4.193788, 4.14913, 16.150647], [2.630943, 3.912553, 18.251966], [8.087924, 10.164762, 16.151997], [6.564584, 10.015138, 18.220011], [3.833184, 6.825848, 16.148023], [2.309117, 6.545126, 18.204935], [6.329165, 5.811967, 16.158462], [4.796021, 5.582608, 18.289271], [3.438188, 9.494237, 16.100204], [0.540927, 2.237591, 18.238998], [5.936035, 8.513932, 16.14552], [4.419774, 8.271958, 18.257408], [1.702072, 5.155776, 11.881575], [6.903209, 7.270451, 14.019943], [4.213776, 4.149753, 11.866101], [2.662668, 3.922122, 14.025955], [8.054076, 10.165154, 11.88446], [6.525564, 9.949044, 14.019039], [3.815694, 6.811295, 11.874283], [2.275881, 6.594152, 14.011781], [6.320112, 5.821742, 11.87763], [4.783858, 5.591671, 14.041972], [2.080235, 2.468458, 11.864291], [0.535406, 2.252798, 14.022236], [5.946676, 8.484124, 11.883034], [4.397734, 8.267102, 14.024503], [1.717404, 5.212657, 7.649252], [6.92616, 7.269511, 9.777104], [4.288189, 4.191489, 7.581511], [2.676123, 3.945792, 9.794794], [7.983093, 10.157423, 7.664806], [5.140352, 2.892853, 9.758979], [3.789774, 6.693127, 7.612011], [2.25964, 6.616589, 9.743329], [6.282252, 5.845354, 7.668961], [4.778297, 5.591799, 9.743436], [2.098149, 2.449996, 7.647221], [0.501956, 2.247495, 9.790768], [6.001841, 8.422121, 7.611866], [4.422455, 8.233173, 9.796497]]}}, {"cell": "Σ7(0001) twist boundary with one Au", "site": "in place of one Ru, 0.2 Å from site 8, 10 neighbours at 2.51–2.80 Å and the next at 3.34", "energy_from_the_grain_eV": -0.728, "k_mesh": [5, 5, 1], "energy_eV": -502084.5103946132, "stress_GPa": [[-0.2765, 0.0705, 0.0527], [0.0705, -0.3834, 0.3543], [0.0527, 0.3543, -1.8675]], "total_site_moment_bohr_magnetons": 0.0, "start_made_by": "relaxation in the learned potential PET-OMat", "start_angstrom": {"symbols": ["Ru", "Ru", "Ru", "Ru", "Ru", "Ru", "Ru", "Ru", "Ru", "Ru", "Ru", "Ru", "Ru", "Ru", "Ru", "Ru", "Ru", "Ru", "Ru", "Ru", "Ru", "Ru", "Ru", "Ru", "Ru", "Ru", "Ru", "Ru", "Ru", "Ru", "Ru", "Ru", "Ru", "Ru", "Ru", "Ru", "Ru", "Ru", "Ru", "Ru", "Ru", "Ru", "Ru", "Ru", "Ru", "Ru", "Ru", "Ru", "Ru", "Au", "Ru", "Ru", "Ru", "Ru", "Ru", "Ru", "Ru", "Ru", "Ru", "Ru", "Ru", "Ru", "Ru", "Ru", "Ru", "Ru", "Ru", "Ru", "Ru", "Ru", "Ru", "Ru", "Ru", "Ru", "Ru", "Ru", "Ru", "Ru", "Ru", "Ru", "Ru", "Ru", "Ru", "Ru"], "cell": [[6.75925, 2.341473, 0.0], [1.35185, 7.024419, 0.0], [0.225308, 2.809767, 25.827049]], "positions": [[0.84356, 3.045699, 22.65155], [6.219022, 4.5751, 20.55434], [2.22003, 5.379199, 22.674831], [0.935511, 4.572011, 20.581791], [3.578194, 7.752935, 22.684255], [2.219055, 6.965602, 20.701056], [4.9084, 10.069336, 22.652703], [3.547409, 9.33278, 20.512134], [4.919936, 5.404838, 22.687175], [3.553141, 4.612587, 20.57229], [6.265749, 7.713354, 22.669837], [4.91174, 6.985086, 20.532046], [7.589927, 10.08195, 22.670167], [6.240781, 9.251193, 20.581696], [0.63402, 0.247453, 1.11812], [7.611516, 11.645327, 24.787643], [1.984119, 2.594951, 1.101867], [0.860675, 4.612833, 24.794413], [3.331516, 4.940359, 1.114986], [2.207521, 6.963767, 24.79362], [4.68647, 7.283657, 1.109571], [3.553702, 9.305211, 24.770945], [4.689551, 2.598436, 1.120684], [3.567043, 4.61346, 24.778198], [6.037575, 4.930686, 1.105395], [4.910193, 6.959548, 24.778754], [7.383451, 7.278682, 1.106147], [6.259618, 9.293854, 24.78771], [1.995328, 7.256094, 5.329972], [7.387212, 8.842276, 3.242256], [1.988199, 2.612537, 5.27348], [0.623985, 1.806554, 3.232009], [3.288204, 4.987245, 5.325046], [1.973638, 4.174012, 3.228422], [4.745882, 7.320266, 5.327544], [3.349797, 6.507994, 3.208614], [4.700553, 2.625482, 5.325141], [3.348977, 1.825905, 3.231384], [6.029172, 4.887878, 5.326916], [4.677393, 4.173428, 3.208245], [7.350368, 7.29741, 5.337137], [6.034366, 6.487526, 3.221347], [1.589575, 5.179585, 16.078669], [6.697892, 7.29298, 18.264522], [4.084785, 4.222964, 16.114295], [2.537781, 3.898677, 18.260764], [7.956126, 10.261439, 16.080404], [6.403105, 10.083649, 18.222717], [3.759807, 6.892483, 16.074733], [2.188815, 6.644977, 18.226734], [6.232602, 5.892237, 16.126875], [4.769055, 5.612516, 18.291842], [3.348567, 9.54753, 16.085059], [0.441797, 2.38179, 18.203866], [5.862678, 8.581747, 16.122755], [4.377698, 8.350261, 18.236854], [1.608903, 5.206022, 11.852053], [6.807028, 7.329181, 13.996144], [4.11385, 4.203576, 11.835335], [2.564076, 3.977497, 13.996402], [7.968565, 10.225098, 11.85447], [6.421369, 10.0158, 13.998865], [3.720711, 6.875277, 11.839474], [2.179742, 6.65579, 14.000106], [6.231055, 5.880902, 11.843269], [4.693749, 5.654093, 14.005032], [1.986099, 2.525304, 11.846751], [0.4404, 2.317623, 13.987944], [5.846873, 8.548932, 11.847496], [4.31096, 8.329288, 13.999047], [1.66444, 5.209174, 7.633276], [6.827509, 7.321847, 9.740688], [4.132255, 4.179095, 7.609718], [2.576207, 3.978318, 9.727562], [7.931937, 10.256453, 7.63662], [5.072818, 2.954215, 9.744547], [3.694213, 6.828078, 7.632986], [2.163076, 6.657013, 9.73346], [6.222969, 5.897287, 7.620161], [4.687632, 5.645364, 9.714094], [1.987185, 2.506507, 7.681219], [0.426966, 2.308585, 9.725136], [5.835657, 8.483954, 7.630113], [4.302208, 8.303699, 9.728581]]}, "relaxed_by_dft_angstrom": {"symbols": ["Ru", "Ru", "Ru", "Ru", "Ru", "Ru", "Ru", "Ru", "Ru", "Ru", "Ru", "Ru", "Ru", "Ru", "Ru", "Ru", "Ru", "Ru", "Ru", "Ru", "Ru", "Ru", "Ru", "Ru", "Ru", "Ru", "Ru", "Ru", "Ru", "Ru", "Ru", "Ru", "Ru", "Ru", "Ru", "Ru", "Ru", "Ru", "Ru", "Ru", "Ru", "Ru", "Ru", "Ru", "Ru", "Ru", "Ru", "Ru", "Ru", "Au", "Ru", "Ru", "Ru", "Ru", "Ru", "Ru", "Ru", "Ru", "Ru", "Ru", "Ru", "Ru", "Ru", "Ru", "Ru", "Ru", "Ru", "Ru", "Ru", "Ru", "Ru", "Ru", "Ru", "Ru", "Ru", "Ru", "Ru", "Ru", "Ru", "Ru", "Ru", "Ru", "Ru", "Ru"], "cell": [[6.75925, 2.341473, 0.0], [1.35185, 7.024419, 0.0], [0.225308, 2.809767, 25.827049]], "positions": [[0.848411, 3.059016, 22.653013], [6.224271, 4.598475, 20.561461], [2.223443, 5.393479, 22.673195], [0.93825, 4.591241, 20.567522], [3.586034, 7.760713, 22.677865], [2.219436, 6.991281, 20.712194], [4.907495, 10.079269, 22.65201], [3.554883, 9.336324, 20.50998], [4.914154, 5.414109, 22.68426], [3.549139, 4.60407, 20.570923], [6.267553, 7.721933, 22.669932], [4.925097, 6.99466, 20.520634], [7.593332, 10.091631, 22.669172], [6.246364, 9.277286, 20.589259], [0.636235, 0.251839, 1.11389], [7.613304, 11.649371, 24.782042], [1.984842, 2.597493, 1.097141], [0.860049, 4.619725, 24.787436], [3.333323, 4.943608, 1.107906], [2.208957, 6.97149, 24.795834], [4.689565, 7.284401, 1.108564], [3.556033, 9.31087, 24.771371], [4.691675, 2.60157, 1.121301], [3.567767, 4.621038, 24.7843], [6.040065, 4.934192, 1.108463], [4.913822, 6.965256, 24.780607], [7.383618, 7.281009, 1.104969], [6.262222, 9.300287, 24.786366], [1.999237, 7.267028, 5.31952], [7.393361, 8.844672, 3.241594], [1.990095, 2.618915, 5.275832], [0.631888, 1.811764, 3.228851], [3.30237, 4.987252, 5.33191], [1.979224, 4.176974, 3.22605], [4.742794, 7.312716, 5.319087], [3.349483, 6.503497, 3.205331], [4.71527, 2.622789, 5.342348], [3.347971, 1.826914, 3.226642], [6.030241, 4.889774, 5.316314], [4.675937, 4.170644, 3.209961], [7.348476, 7.304931, 5.329091], [6.036498, 6.491415, 3.220403], [1.583704, 5.166607, 16.080193], [6.691936, 7.287584, 18.25089], [4.077437, 4.21702, 16.116923], [2.535976, 3.901754, 18.254758], [7.958575, 10.247723, 16.081234], [6.386438, 10.069367, 18.203152], [3.754681, 6.878707, 16.080637], [2.17399, 6.628109, 18.228759], [6.231771, 5.878179, 16.133409], [4.778089, 5.603754, 18.300913], [3.349874, 9.538821, 16.094462], [0.443094, 2.353927, 18.203142], [5.855878, 8.570891, 16.127009], [4.374104, 8.351839, 18.232079], [1.603996, 5.201754, 11.8497], [6.804031, 7.322124, 13.996855], [4.113188, 4.197168, 11.848146], [2.559601, 3.96993, 13.993271], [7.967382, 10.22264, 11.854669], [6.41937, 10.010858, 13.99834], [3.718895, 6.86743, 11.841075], [2.177356, 6.651427, 14.002794], [6.229829, 5.876456, 11.84334], [4.695209, 5.646405, 14.011088], [1.983599, 2.521191, 11.856972], [0.438978, 2.312905, 13.991677], [5.844285, 8.544586, 11.858356], [4.311696, 8.321824, 13.994674], [1.659904, 5.205857, 7.637706], [6.824374, 7.325546, 9.74079], [4.127151, 4.18937, 7.633596], [2.572257, 3.970172, 9.727466], [7.920139, 10.247992, 7.631761], [5.068651, 2.950501, 9.745078], [3.694354, 6.824998, 7.605421], [2.164303, 6.657893, 9.741243], [6.220407, 5.892292, 7.645903], [4.684864, 5.643804, 9.713891], [1.983615, 2.50111, 7.677683], [0.426783, 2.300642, 9.725364], [5.837453, 8.483804, 7.623983], [4.301829, 8.301427, 9.72913]]}}], "run_times": ["r²SCAN lattice constants in the DFT code (2 atoms): 54 s on 16 vCPUs (Intel Xeon).", "r²SCAN equation of state in the DFT code (2 atoms): 19 s on 16 vCPUs (AMD EPYC).", "vibrations with the learned potential PET-OMat (96 atoms): 56 s on 16 vCPUs (AMD EPYC).", "search for sites, and vibrations, with the learned potential PET-OMat, 4 runs (80 to 96 atoms): 72 to 212 s each on 16 vCPUs (AMD EPYC).", "r²SCAN relaxation, 14 runs (80 to 96 atoms): 39 to 501 s each on 16 vCPUs (AMD EPYC, Intel Xeon).", "search for the boundary's structure with the learned potential PET-OMat, 3 runs (80 to 88 atoms): 65 to 67 s each on 16 vCPUs (AMD EPYC)."]}